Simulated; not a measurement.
{"material": "Sr in W at 850 K", "family": "solutes at the grain boundaries of liners, plugs and other chip metals", "design": {"metal": "W", "solute": "Sr", "kelvin": 850}, "subject": "A solute's segregation to high-angle grain boundaries of a metal", "method": "The DFT code: r²SCAN with PAW at 420 eV and Gaussian smearing of 0.2 eV, extrapolated to none, with spin where the host is Co, and a starting spin on solutes that may keep one. One solute lies in a crystal of 96 to 128 atoms, or at one of three high-angle boundaries in a periodic bicrystal of 80 to 112. The learned potential PET-OMat (or PET-MAD, for Ti, and for O and F in Co, Mo and W) picks up to four sites at each, and DFT relaxes them. The boundaries' widths, the harmonic vibrations and the thermal expansion come from such a potential. White and Coghlan's isotherm combines the sites. Each energy is corrected, from DFT's stress, for the strain that the cell would release if the grain could swell or the boundary widen. The boundary's stiffness is the potential's.", "check_against_measurements": {"summary": "No usable free energy of one solute was found measured in any of these metals, so the checks are on others. On fourteen pairs in Cu, Ni, Al, Pt and Nb, the change between two solutes was 0.28 eV off, against 0.46 for predicting no change, and on ten in Fe it was 0.55 against 0.35, mostly since P and S were 1.1 and 0.7 eV too strong, with nearly every large change in the right direction. The measured values were about 0.6 of ours, so the error grows with the strength. Four pairs in hcp metals were checked, which is too few for a verdict. Ca and Y in Mg (−0.37 and −0.25 eV) were near the −0.32 and −0.27 that we derived from single boundaries' profiles (Mouhib 2024, whose own value from the peak is about −0.16, and Robson 2016). Co and Cr in Zr were too strong by 1.2 and 0.5 eV, against tracer diffusion's −0.07 and 0 (Corvalán Moya 2007), and the cause is unchecked. In an as-grown Ru film, which needn't be at equilibrium, one impurity that segregates in our calculation wasn't enriched at the boundaries (Wang and co-workers). Nothing checks the deepest site or the added volume, and the clean boundaries' energies, which the reports print, failed a check against hot metals, by threefold in W and Mo.", "properties": {"free energy of segregation to the boundaries": {"bar": "unchecked", "least_change_taken_as_resolved": "0.7 eV"}}, "failed": {"a clean boundary's energy": "an error in a change of 0.60 in the logarithm, against a bar of 0.30 and 0.50 for predicting no change"}}, "limits": "Three ordered boundaries stand for a polycrystal's. The sites fill independently, so solutes neither attract nor repel one another, beyond their own images 5 to 10 Å away. Whether the solute would dissolve or precipitate isn't tested. A site is set aside if the boundary rebuilds around it and stays so without the solute. In the small cell one grain can slide about 1 Å towards a solute. Such sites are kept, and their number is rough. A solute with no preference comes out near −0.05 eV, since the sites that are counted can make several monolayers. The boundaries in Ti, hcp Co and Au include twins or other boundaries of low energy, since some that are more general rebuild in the potential. r²SCAN in the DFT code gives hcp Co a fault of −75 mJ/m², against a measured 27 (Korner 1983), and magnetises Pd, which is held nonmagnetic here. The causes are unchecked. A solute with spin starts from one state in each cell, and no lower one is sought. In test cells of non-magnetic metals, of which only Cu's had a grain boundary, other starts lowered none by more than 0.13 eV, except Co in Au (0.7 eV). At the twist boundaries of Ti and hcp Co, the k-mesh lacks some of the cell's symmetry along its long axis, which the DFT code may warn of. The effect wasn't measured.", "values": [{"property": "volume that one dissolved atom adds", "value": 8.009, "unit": "Å³"}, {"property": "free energy of segregation to the boundaries", "value": -2.775, "unit": "eV"}, {"property": "segregation energy at the deepest site that was calculated", "value": -3.388, "unit": "eV"}], "free_energy_of_segregation_eV_by_kelvin": {"400": -2.727, "500": -2.739, "600": -2.753, "700": -2.765, "800": -2.773, "900": -2.776}, "report": "W is bcc here, with a = 3.169 Å and a bulk modulus of 320 GPa.\nIn the grain, Sr (in place of one W, 14 neighbours at 2.83–3.21 Å and the next at 4.49) changes the volume by +8.01 Å³, or +50% of one W atom's. The learned potential PET-OMat relaxed that cell, and r²SCAN relaxed it further.\nThe energy to move one Sr from the grain to each site, without vibrations, so that a negative one attracts it. The learned potential PET-OMat picked and first relaxed these sites, and r²SCAN in the DFT code relaxed them further wherever its forces asked for that. A site's number names a place in that clean boundary, and is the same for every solute in this metal. Its count can take in other sites that are nearly alike.\n  Σ3(111) tilt, clean 2.58 J/m² at 0 K:\n    -2.63 eV, counted as 5.7 sites/nm² (in place of one W, 0.0 Å from site 3, 14 neighbours at 2.99–3.32 Å and the next at 4.48)\n    -2.56 eV, counted as 11.5 sites/nm² (in place of one W, 0.6 Å from site 2, 17 neighbours at 2.76–3.65 Å and the next at 4.54)\n  Σ5(310) tilt, clean 2.38 J/m² at 0 K:\n    -2.05 eV, counted as 6.3 sites/nm² (in place of one W, 0.2 Å from site 2, 14 neighbours at 2.76–3.44 Å and the next at 4.10)\n    -1.82 eV, counted as 12.6 sites/nm² (in place of one W, 0.3 Å from site 1, with like sites only 2.57 Å apart, 13 neighbours at 2.50–3.39 Å and the next at 3.69)\n  Σ5(210) tilt, clean 2.93 J/m² at 0 K:\n    -3.39 eV, counted as 4.5 sites/nm² (in place of one W, 0.3 Å from site 1, 1 neighbour at 2.57 Å and the next at 2.96)\n    -3.19 eV, counted as 4.5 sites/nm² (in place of one W, 0.3 Å from site 4, 1 neighbour at 2.56 Å and the next at 2.97)\n    -2.72 eV, counted as 4.5 sites/nm² (in place of one W, 0.5 Å from site 7, 15 neighbours at 2.82–3.72 Å and the next at 4.05)\n    Sites set aside, since the metal stayed rebuilt in the potential once the solute was gone: 2.\nTo the three boundaries together, at 850 K and a quarter of a monolayer, the free energy of segregation is -2.77 eV. It would be -2.74 without the vibrations and thermal expansion, which are the learned potential's, on the structures that it relaxed.", "cells": [{"cell": "clean grain", "k_mesh": [6, 6, 6], "energy_eV": -1330853.9643856292, "stress_GPa": [[0.0317, 0.0, -0.0], [0.0, 0.0317, 0.0], [-0.0, 0.0, 0.0317]], "total_site_moment_bohr_magnetons": 0.0, "start_made_by": "the ideal lattice", "start_angstrom": {"symbols": ["W", "W", "W", "W", "W", "W", "W", "W", "W", "W", "W", "W", "W", "W", "W", "W", "W", "W", "W", "W", "W", "W", "W", "W", "W", "W", "W", "W", "W", "W", "W", "W", "W", "W", "W", "W", "W", "W", "W", "W", "W", "W", "W", "W", "W", "W", "W", "W", "W", "W", "W", "W", "W", "W", "W", "W", "W", "W", "W", "W", "W", "W", "W", "W", "W", "W", "W", "W", "W", "W", "W", "W", "W", "W", "W", "W", "W", "W", "W", "W", "W", "W", "W", "W", "W", "W", "W", "W", "W", "W", "W", "W", "W", "W", "W", "W", "W", "W", "W", "W", "W", "W", "W", "W", "W", "W", "W", "W", "W", "W", "W", "W", "W", "W", "W", "W", "W", "W", "W", "W", "W", "W", "W", "W", "W", "W", "W", "W"], "cell": [[12.6752, 0.0, 0.0], [0.0, 12.6752, 0.0], [0.0, 0.0, 12.6752]], "positions": [[0.0, 0.0, 0.0], [1.5844, 1.5844, 1.5844], [0.0, 0.0, 3.1688], [1.5844, 1.5844, 4.7532], [0.0, 0.0, 6.3376], [1.5844, 1.5844, 7.922], [0.0, 0.0, 9.5064], [1.5844, 1.5844, 11.0908], [0.0, 3.1688, 0.0], [1.5844, 4.7532, 1.5844], [0.0, 3.1688, 3.1688], [1.5844, 4.7532, 4.7532], [0.0, 3.1688, 6.3376], [1.5844, 4.7532, 7.922], [0.0, 3.1688, 9.5064], [1.5844, 4.7532, 11.0908], [0.0, 6.3376, 0.0], [1.5844, 7.922, 1.5844], [0.0, 6.3376, 3.1688], [1.5844, 7.922, 4.7532], [0.0, 6.3376, 6.3376], [1.5844, 7.922, 7.922], [0.0, 6.3376, 9.5064], [1.5844, 7.922, 11.0908], [0.0, 9.5064, 0.0], [1.5844, 11.0908, 1.5844], [0.0, 9.5064, 3.1688], [1.5844, 11.0908, 4.7532], [0.0, 9.5064, 6.3376], [1.5844, 11.0908, 7.922], [0.0, 9.5064, 9.5064], [1.5844, 11.0908, 11.0908], [3.1688, 0.0, 0.0], [4.7532, 1.5844, 1.5844], [3.1688, 0.0, 3.1688], [4.7532, 1.5844, 4.7532], [3.1688, 0.0, 6.3376], [4.7532, 1.5844, 7.922], [3.1688, 0.0, 9.5064], [4.7532, 1.5844, 11.0908], [3.1688, 3.1688, 0.0], [4.7532, 4.7532, 1.5844], [3.1688, 3.1688, 3.1688], [4.7532, 4.7532, 4.7532], [3.1688, 3.1688, 6.3376], [4.7532, 4.7532, 7.922], [3.1688, 3.1688, 9.5064], [4.7532, 4.7532, 11.0908], [3.1688, 6.3376, 0.0], [4.7532, 7.922, 1.5844], [3.1688, 6.3376, 3.1688], [4.7532, 7.922, 4.7532], [3.1688, 6.3376, 6.3376], [4.7532, 7.922, 7.922], [3.1688, 6.3376, 9.5064], [4.7532, 7.922, 11.0908], [3.1688, 9.5064, 0.0], [4.7532, 11.0908, 1.5844], [3.1688, 9.5064, 3.1688], [4.7532, 11.0908, 4.7532], [3.1688, 9.5064, 6.3376], [4.7532, 11.0908, 7.922], [3.1688, 9.5064, 9.5064], [4.7532, 11.0908, 11.0908], [6.3376, 0.0, 0.0], [7.922, 1.5844, 1.5844], [6.3376, 0.0, 3.1688], [7.922, 1.5844, 4.7532], [6.3376, 0.0, 6.3376], [7.922, 1.5844, 7.922], [6.3376, 0.0, 9.5064], [7.922, 1.5844, 11.0908], [6.3376, 3.1688, 0.0], [7.922, 4.7532, 1.5844], [6.3376, 3.1688, 3.1688], [7.922, 4.7532, 4.7532], [6.3376, 3.1688, 6.3376], [7.922, 4.7532, 7.922], [6.3376, 3.1688, 9.5064], [7.922, 4.7532, 11.0908], [6.3376, 6.3376, 0.0], [7.922, 7.922, 1.5844], [6.3376, 6.3376, 3.1688], [7.922, 7.922, 4.7532], [6.3376, 6.3376, 6.3376], [7.922, 7.922, 7.922], [6.3376, 6.3376, 9.5064], [7.922, 7.922, 11.0908], [6.3376, 9.5064, 0.0], [7.922, 11.0908, 1.5844], [6.3376, 9.5064, 3.1688], [7.922, 11.0908, 4.7532], [6.3376, 9.5064, 6.3376], [7.922, 11.0908, 7.922], [6.3376, 9.5064, 9.5064], [7.922, 11.0908, 11.0908], [9.5064, 0.0, 0.0], [11.0908, 1.5844, 1.5844], [9.5064, 0.0, 3.1688], [11.0908, 1.5844, 4.7532], [9.5064, 0.0, 6.3376], [11.0908, 1.5844, 7.922], [9.5064, 0.0, 9.5064], [11.0908, 1.5844, 11.0908], [9.5064, 3.1688, 0.0], [11.0908, 4.7532, 1.5844], [9.5064, 3.1688, 3.1688], [11.0908, 4.7532, 4.7532], [9.5064, 3.1688, 6.3376], [11.0908, 4.7532, 7.922], [9.5064, 3.1688, 9.5064], [11.0908, 4.7532, 11.0908], [9.5064, 6.3376, 0.0], [11.0908, 7.922, 1.5844], [9.5064, 6.3376, 3.1688], [11.0908, 7.922, 4.7532], [9.5064, 6.3376, 6.3376], [11.0908, 7.922, 7.922], [9.5064, 6.3376, 9.5064], [11.0908, 7.922, 11.0908], [9.5064, 9.5064, 0.0], [11.0908, 11.0908, 1.5844], [9.5064, 9.5064, 3.1688], [11.0908, 11.0908, 4.7532], [9.5064, 9.5064, 6.3376], [11.0908, 11.0908, 7.922], [9.5064, 9.5064, 9.5064], [11.0908, 11.0908, 11.0908]]}, "relaxed_by_dft_angstrom": {"symbols": ["W", "W", "W", "W", "W", "W", "W", "W", "W", "W", "W", "W", "W", "W", "W", "W", "W", "W", "W", "W", "W", "W", "W", "W", "W", "W", "W", "W", "W", "W", "W", "W", "W", "W", "W", "W", "W", "W", "W", "W", "W", "W", "W", "W", "W", "W", "W", "W", "W", "W", "W", "W", "W", "W", "W", "W", "W", "W", "W", "W", "W", "W", "W", "W", "W", "W", "W", "W", "W", "W", "W", "W", "W", "W", "W", "W", "W", "W", "W", "W", "W", "W", "W", "W", "W", "W", "W", "W", "W", "W", "W", "W", "W", "W", "W", "W", "W", "W", "W", "W", "W", "W", "W", "W", "W", "W", "W", "W", "W", "W", "W", "W", "W", "W", "W", "W", "W", "W", "W", "W", "W", "W", "W", "W", "W", "W", "W", "W"], "cell": [[12.6752, 0.0, 0.0], [0.0, 12.6752, 0.0], [0.0, 0.0, 12.6752]], "positions": [[-0.0, -0.0, -0.0], [1.5844, 1.5844, 1.5844], [-0.0, -0.0, 3.1688], [1.5844, 1.5844, 4.7532], [-0.0, -0.0, 6.3376], [1.5844, 1.5844, 7.922], [-0.0, -0.0, 9.5064], [1.5844, 1.5844, 11.0908], [-0.0, 3.1688, -0.0], [1.5844, 4.7532, 1.5844], [-0.0, 3.1688, 3.1688], [1.5844, 4.7532, 4.7532], [-0.0, 3.1688, 6.3376], [1.5844, 4.7532, 7.922], [-0.0, 3.1688, 9.5064], [1.5844, 4.7532, 11.0908], [-0.0, 6.3376, -0.0], [1.5844, 7.922, 1.5844], [-0.0, 6.3376, 3.1688], [1.5844, 7.922, 4.7532], [-0.0, 6.3376, 6.3376], [1.5844, 7.922, 7.922], [-0.0, 6.3376, 9.5064], [1.5844, 7.922, 11.0908], [-0.0, 9.5064, -0.0], [1.5844, 11.0908, 1.5844], [-0.0, 9.5064, 3.1688], [1.5844, 11.0908, 4.7532], [-0.0, 9.5064, 6.3376], [1.5844, 11.0908, 7.922], [-0.0, 9.5064, 9.5064], [1.5844, 11.0908, 11.0908], [3.1688, -0.0, -0.0], [4.7532, 1.5844, 1.5844], [3.1688, -0.0, 3.1688], [4.7532, 1.5844, 4.7532], [3.1688, -0.0, 6.3376], [4.7532, 1.5844, 7.922], [3.1688, -0.0, 9.5064], [4.7532, 1.5844, 11.0908], [3.1688, 3.1688, -0.0], [4.7532, 4.7532, 1.5844], [3.1688, 3.1688, 3.1688], [4.7532, 4.7532, 4.7532], [3.1688, 3.1688, 6.3376], [4.7532, 4.7532, 7.922], [3.1688, 3.1688, 9.5064], [4.7532, 4.7532, 11.0908], [3.1688, 6.3376, -0.0], [4.7532, 7.922, 1.5844], [3.1688, 6.3376, 3.1688], [4.7532, 7.922, 4.7532], [3.1688, 6.3376, 6.3376], [4.7532, 7.922, 7.922], [3.1688, 6.3376, 9.5064], [4.7532, 7.922, 11.0908], [3.1688, 9.5064, -0.0], [4.7532, 11.0908, 1.5844], [3.1688, 9.5064, 3.1688], [4.7532, 11.0908, 4.7532], [3.1688, 9.5064, 6.3376], [4.7532, 11.0908, 7.922], [3.1688, 9.5064, 9.5064], [4.7532, 11.0908, 11.0908], [6.3376, -0.0, -0.0], [7.922, 1.5844, 1.5844], [6.3376, -0.0, 3.1688], [7.922, 1.5844, 4.7532], [6.3376, -0.0, 6.3376], [7.922, 1.5844, 7.922], [6.3376, -0.0, 9.5064], [7.922, 1.5844, 11.0908], [6.3376, 3.1688, -0.0], [7.922, 4.7532, 1.5844], [6.3376, 3.1688, 3.1688], [7.922, 4.7532, 4.7532], [6.3376, 3.1688, 6.3376], [7.922, 4.7532, 7.922], [6.3376, 3.1688, 9.5064], [7.922, 4.7532, 11.0908], [6.3376, 6.3376, -0.0], [7.922, 7.922, 1.5844], [6.3376, 6.3376, 3.1688], [7.922, 7.922, 4.7532], [6.3376, 6.3376, 6.3376], [7.922, 7.922, 7.922], [6.3376, 6.3376, 9.5064], [7.922, 7.922, 11.0908], [6.3376, 9.5064, -0.0], [7.922, 11.0908, 1.5844], [6.3376, 9.5064, 3.1688], [7.922, 11.0908, 4.7532], [6.3376, 9.5064, 6.3376], [7.922, 11.0908, 7.922], [6.3376, 9.5064, 9.5064], [7.922, 11.0908, 11.0908], [9.5064, -0.0, -0.0], [11.0908, 1.5844, 1.5844], [9.5064, -0.0, 3.1688], [11.0908, 1.5844, 4.7532], [9.5064, -0.0, 6.3376], [11.0908, 1.5844, 7.922], [9.5064, -0.0, 9.5064], [11.0908, 1.5844, 11.0908], [9.5064, 3.1688, -0.0], [11.0908, 4.7532, 1.5844], [9.5064, 3.1688, 3.1688], [11.0908, 4.7532, 4.7532], [9.5064, 3.1688, 6.3376], [11.0908, 4.7532, 7.922], [9.5064, 3.1688, 9.5064], [11.0908, 4.7532, 11.0908], [9.5064, 6.3376, -0.0], [11.0908, 7.922, 1.5844], [9.5064, 6.3376, 3.1688], [11.0908, 7.922, 4.7532], [9.5064, 6.3376, 6.3376], [11.0908, 7.922, 7.922], [9.5064, 6.3376, 9.5064], [11.0908, 7.922, 11.0908], [9.5064, 9.5064, -0.0], [11.0908, 11.0908, 1.5844], [9.5064, 9.5064, 3.1688], [11.0908, 11.0908, 4.7532], [9.5064, 9.5064, 6.3376], [11.0908, 11.0908, 7.922], [9.5064, 9.5064, 9.5064], [11.0908, 11.0908, 11.0908]]}}, {"cell": "grain with one Sr", "site": "in place of one W, 14 neighbours at 2.83–3.21 Å and the next at 4.49", "energy_from_the_grain_eV": 0.0, "k_mesh": [6, 6, 6], "energy_eV": -1324005.6775735714, "stress_GPa": [[-1.2261, -0.0, -0.0], [-0.0, -1.2261, -0.0], [-0.0, -0.0, -1.2261]], "total_site_moment_bohr_magnetons": 0.0, "start_made_by": "relaxation in the learned potential PET-OMat", "start_angstrom": {"symbols": ["Sr", "W", "W", "W", "W", "W", "W", "W", "W", "W", "W", "W", "W", "W", "W", "W", "W", "W", "W", "W", "W", "W", "W", "W", "W", "W", "W", "W", "W", "W", "W", "W", "W", "W", "W", "W", "W", "W", "W", "W", "W", "W", "W", "W", "W", "W", "W", "W", "W", "W", "W", "W", "W", "W", "W", "W", "W", "W", "W", "W", "W", "W", "W", "W", "W", "W", "W", "W", "W", "W", "W", "W", "W", "W", "W", "W", "W", "W", "W", "W", "W", "W", "W", "W", "W", "W", "W", "W", "W", "W", "W", "W", "W", "W", "W", "W", "W", "W", "W", "W", "W", "W", "W", "W", "W", "W", "W", "W", "W", "W", "W", "W", "W", "W", "W", "W", "W", "W", "W", "W", "W", "W", "W", "W", "W", "W", "W", "W"], "cell": [[12.6752, 0.0, 0.0], [0.0, 12.6752, 0.0], [0.0, 0.0, 12.6752]], "positions": [[0.000457, 0.001355, 0.004553], [1.633529, 1.634427, 1.637624], [0.000457, 0.001355, 3.214277], [1.587828, 1.588726, 4.773454], [0.000457, 0.001355, 6.342153], [1.587828, 1.588726, 7.910852], [0.000457, 0.001355, 9.470028], [1.633529, 1.634427, 11.046681], [0.000457, 3.21108, 0.004553], [1.587828, 4.770256, 1.591923], [0.000457, 3.180096, 3.183293], [1.58601, 4.75572, 4.758917], [0.000457, 3.172654, 6.342153], [1.58601, 4.75572, 7.925389], [0.000457, 3.180096, 9.501012], [1.587828, 4.770256, 11.092382], [0.000457, 6.338955, 0.004553], [1.587828, 7.907655, 1.591923], [0.000457, 6.338955, 3.175851], [1.58601, 7.922191, 4.758917], [0.000457, 6.338955, 6.342153], [1.58601, 7.922191, 7.925389], [0.000457, 6.338955, 9.508454], [1.587828, 7.907655, 11.092382], [0.000457, 9.466831, 0.004553], [1.633529, 11.043484, 1.637624], [0.000457, 9.497815, 3.183293], [1.587828, 11.089185, 4.773454], [0.000457, 9.505257, 6.342153], [1.587828, 11.089185, 7.910852], [0.000457, 9.497815, 9.501012], [1.633529, 11.043484, 11.046681], [3.210181, 0.001355, 0.004553], [4.769358, 1.588726, 1.591923], [3.179198, 0.001355, 3.183293], [4.754821, 1.586908, 4.758917], [3.171755, 0.001355, 6.342153], [4.754821, 1.586908, 7.925389], [3.179198, 0.001355, 9.501012], [4.769358, 1.588726, 11.092382], [3.179198, 3.180096, 0.004553], [4.754821, 4.75572, 1.590105], [3.167606, 3.168504, 3.171702], [4.756112, 4.75701, 4.760208], [3.172431, 3.17333, 6.342153], [4.756112, 4.75701, 7.924098], [3.167606, 3.168504, 9.512604], [4.754821, 4.75572, 11.0942], [3.171755, 6.338955, 0.004553], [4.754821, 7.922191, 1.590105], [3.172431, 6.338955, 3.176527], [4.756112, 7.9209, 4.760208], [3.171051, 6.338955, 6.342153], [4.756112, 7.9209, 7.924098], [3.172431, 6.338955, 9.507779], [4.754821, 7.922191, 11.0942], [3.179198, 9.497815, 0.004553], [4.769358, 11.089185, 1.591923], [3.167606, 9.509407, 3.171702], [4.754821, 11.091003, 4.758917], [3.172431, 9.504581, 6.342153], [4.754821, 11.091003, 7.925389], [3.167606, 9.509407, 9.512604], [4.769358, 11.089185, 11.092382], [6.338057, 0.001355, 0.004553], [7.906756, 1.588726, 1.591923], [6.338057, 0.001355, 3.175851], [7.921293, 1.586908, 4.758917], [6.338057, 0.001355, 6.342153], [7.921293, 1.586908, 7.925389], [6.338057, 0.001355, 9.508454], [7.906756, 1.588726, 11.092382], [6.338057, 3.172654, 0.004553], [7.921293, 4.75572, 1.590105], [6.338057, 3.17333, 3.176527], [7.920002, 4.75701, 4.760208], [6.338057, 3.17195, 6.342153], [7.920002, 4.75701, 7.924098], [6.338057, 3.17333, 9.507779], [7.921293, 4.75572, 11.0942], [6.338057, 6.338955, 0.004553], [7.921293, 7.922191, 1.590105], [6.338057, 6.338955, 3.175147], [7.920002, 7.9209, 4.760208], [6.338057, 6.338955, 6.342153], [7.920002, 7.9209, 7.924098], [6.338057, 6.338955, 9.509158], [7.921293, 7.922191, 11.0942], [6.338057, 9.505257, 0.004553], [7.906756, 11.089185, 1.591923], [6.338057, 9.504581, 3.176527], [7.921293, 11.091003, 4.758917], [6.338057, 9.505961, 6.342153], [7.921293, 11.091003, 7.925389], [6.338057, 9.504581, 9.507779], [7.906756, 11.089185, 11.092382], [9.465933, 0.001355, 0.004553], [11.042586, 1.634427, 1.637624], [9.496917, 0.001355, 3.183293], [11.088286, 1.588726, 4.773454], [9.504359, 0.001355, 6.342153], [11.088286, 1.588726, 7.910852], [9.496917, 0.001355, 9.501012], [11.042586, 1.634427, 11.046681], [9.496917, 3.180096, 0.004553], [11.088286, 4.770256, 1.591923], [9.508508, 3.168504, 3.171702], [11.090105, 4.75572, 4.758917], [9.503683, 3.17333, 6.342153], [11.090105, 4.75572, 7.925389], [9.508508, 3.168504, 9.512604], [11.088286, 4.770256, 11.092382], [9.504359, 6.338955, 0.004553], [11.088286, 7.907655, 1.591923], [9.503683, 6.338955, 3.176527], [11.090105, 7.922191, 4.758917], [9.505063, 6.338955, 6.342153], [11.090105, 7.922191, 7.925389], [9.503683, 6.338955, 9.507779], [11.088286, 7.907655, 11.092382], [9.496917, 9.497815, 0.004553], [11.042586, 11.043484, 1.637624], [9.508508, 9.509407, 3.171702], [11.088286, 11.089185, 4.773454], [9.503683, 9.504581, 6.342153], [11.088286, 11.089185, 7.910852], [9.508508, 9.509407, 9.512604], [11.042586, 11.043484, 11.046681]]}, "relaxed_by_dft_angstrom": {"symbols": ["Sr", "W", "W", "W", "W", "W", "W", "W", "W", "W", "W", "W", "W", "W", "W", "W", "W", "W", "W", "W", "W", "W", "W", "W", "W", "W", "W", "W", "W", "W", "W", "W", "W", "W", "W", "W", "W", "W", "W", "W", "W", "W", "W", "W", "W", "W", "W", "W", "W", "W", "W", "W", "W", "W", "W", "W", "W", "W", "W", "W", "W", "W", "W", "W", "W", "W", "W", "W", "W", "W", "W", "W", "W", "W", "W", "W", "W", "W", "W", "W", "W", "W", "W", "W", "W", "W", "W", "W", "W", "W", "W", "W", "W", "W", "W", "W", "W", "W", "W", "W", "W", "W", "W", "W", "W", "W", "W", "W", "W", "W", "W", "W", "W", "W", "W", "W", "W", "W", "W", "W", "W", "W", "W", "W", "W", "W", "W", "W"], "cell": [[12.6752, 0.0, 0.0], [0.0, 12.6752, 0.0], [0.0, 0.0, 12.6752]], "positions": [[0.000457, 0.001355, 0.004553], [1.631654, 1.632553, 1.63575], [0.000457, 0.001355, 3.214862], [1.58788, 1.588778, 4.772934], [0.000457, 0.001355, 6.342153], [1.58788, 1.588778, 7.911372], [0.000457, 0.001355, 9.469444], [1.631654, 1.632553, 11.048556], [0.000457, 3.211665, 0.004553], [1.58788, 4.769736, 1.591975], [0.000457, 3.179798, 3.182995], [1.584589, 4.756081, 4.759278], [0.000457, 3.173906, 6.342153], [1.584589, 4.756081, 7.925027], [0.000457, 3.179798, 9.50131], [1.58788, 4.769736, 11.09233], [0.000457, 6.338955, 0.004553], [1.58788, 7.908174, 1.591975], [0.000457, 6.338955, 3.177104], [1.584589, 7.92183, 4.759278], [0.000457, 6.338955, 6.342153], [1.584589, 7.92183, 7.925027], [0.000457, 6.338955, 9.507202], [1.58788, 7.908174, 11.09233], [0.000457, 9.466246, 0.004553], [1.631654, 11.045358, 1.63575], [0.000457, 9.498113, 3.182995], [1.58788, 11.089133, 4.772934], [0.000457, 9.504004, 6.342153], [1.58788, 11.089133, 7.911372], [0.000457, 9.498113, 9.50131], [1.631654, 11.045358, 11.048556], [3.210766, 0.001355, 0.004553], [4.768838, 1.588778, 1.591975], [3.178899, 0.001355, 3.182995], [4.755183, 1.585487, 4.759278], [3.173008, 0.001355, 6.342153], [4.755183, 1.585487, 7.925027], [3.178899, 0.001355, 9.50131], [4.768838, 1.588778, 11.09233], [3.178899, 3.179798, 0.004553], [4.755183, 4.756081, 1.588685], [3.167887, 3.168785, 3.171983], [4.756162, 4.75706, 4.760258], [3.172883, 3.173782, 6.342153], [4.756162, 4.75706, 7.924048], [3.167887, 3.168785, 9.512323], [4.755183, 4.756081, 11.095621], [3.173008, 6.338955, 0.004553], [4.755183, 7.92183, 1.588685], [3.172883, 6.338955, 3.176979], [4.756162, 7.92085, 4.760258], [3.172648, 6.338955, 6.342153], [4.756162, 7.92085, 7.924048], [3.172883, 6.338955, 9.507327], [4.755183, 7.92183, 11.095621], [3.178899, 9.498113, 0.004553], [4.768838, 11.089133, 1.591975], [3.167887, 9.509125, 3.171983], [4.755183, 11.092423, 4.759278], [3.172883, 9.504129, 6.342153], [4.755183, 11.092423, 7.925027], [3.167887, 9.509125, 9.512323], [4.768838, 11.089133, 11.09233], [6.338057, 0.001355, 0.004553], [7.907276, 1.588778, 1.591975], [6.338057, 0.001355, 3.177104], [7.920932, 1.585487, 4.759278], [6.338057, 0.001355, 6.342153], [7.920932, 1.585487, 7.925027], [6.338057, 0.001355, 9.507202], [7.907276, 1.588778, 11.09233], [6.338057, 3.173906, 0.004553], [7.920932, 4.756081, 1.588685], [6.338057, 3.173782, 3.176979], [7.919952, 4.75706, 4.760258], [6.338057, 3.173546, 6.342153], [7.919952, 4.75706, 7.924048], [6.338057, 3.173782, 9.507327], [7.920932, 4.756081, 11.095621], [6.338057, 6.338955, 0.004553], [7.920932, 7.92183, 1.588685], [6.338057, 6.338955, 3.176743], [7.919952, 7.92085, 4.760258], [6.338057, 6.338955, 6.342153], [7.919952, 7.92085, 7.924048], [6.338057, 6.338955, 9.507562], [7.920932, 7.92183, 11.095621], [6.338057, 9.504004, 0.004553], [7.907276, 11.089133, 1.591975], [6.338057, 9.504129, 3.176979], [7.920932, 11.092423, 4.759278], [6.338057, 9.504365, 6.342153], [7.920932, 11.092423, 7.925027], [6.338057, 9.504129, 9.507327], [7.907276, 11.089133, 11.09233], [9.465348, 0.001355, 0.004553], [11.04446, 1.632553, 1.63575], [9.497215, 0.001355, 3.182995], [11.088234, 1.588778, 4.772934], [9.503106, 0.001355, 6.342153], [11.088234, 1.588778, 7.911372], [9.497215, 0.001355, 9.50131], [11.04446, 1.632553, 11.048556], [9.497215, 3.179798, 0.004553], [11.088234, 4.769736, 1.591975], [9.508227, 3.168785, 3.171983], [11.091525, 4.756081, 4.759278], [9.503231, 3.173782, 6.342153], [11.091525, 4.756081, 7.925027], [9.508227, 3.168785, 9.512323], [11.088234, 4.769736, 11.09233], [9.503106, 6.338955, 0.004553], [11.088234, 7.908174, 1.591975], [9.503231, 6.338955, 3.176979], [11.091525, 7.92183, 4.759278], [9.503467, 6.338955, 6.342153], [11.091525, 7.92183, 7.925027], [9.503231, 6.338955, 9.507327], [11.088234, 7.908174, 11.09233], [9.497215, 9.498113, 0.004553], [11.04446, 11.045358, 1.63575], [9.508227, 9.509125, 3.171983], [11.088234, 11.089133, 4.772934], [9.503231, 9.504129, 6.342153], [11.088234, 11.089133, 7.911372], [9.508227, 9.509125, 9.512323], [11.04446, 11.045358, 11.048556]]}}, {"cell": "clean Σ3(111) tilt boundary", "k_mesh": [5, 5, 2], "energy_eV": -998118.0298213629, "stress_GPa": [[3.2011, 0.0045, -0.0], [0.0045, 3.2063, 0.0], [-0.0, 0.0, 0.6049]], "total_site_moment_bohr_magnetons": 0.0, "start_made_by": "relaxation in the learned potential PET-OMat", "start_angstrom": {"symbols": ["W", "W", "W", "W", "W", "W", "W", "W", "W", "W", "W", "W", "W", "W", "W", "W", "W", "W", "W", "W", "W", "W", "W", "W", "W", "W", "W", "W", "W", "W", "W", "W", "W", "W", "W", "W", "W", "W", "W", "W", "W", "W", "W", "W", "W", "W", "W", "W", "W", "W", "W", "W", "W", "W", "W", "W", "W", "W", "W", "W", "W", "W", "W", "W", "W", "W", "W", "W", "W", "W", "W", "W", "W", "W", "W", "W", "W", "W", "W", "W", "W", "W", "W", "W", "W", "W", "W", "W", "W", "W", "W", "W", "W", "W", "W", "W"], "cell": [[8.96272, -0.0, -0.0], [4.48136, 7.761943, -0.0], [-2.24068, 1.293657, 22.683283]], "positions": [[3.373783, 1.951391, 17.48035], [5.614534, 3.245007, 18.725477], [7.855053, 4.538757, 19.48855], [3.374066, 1.951228, 20.377689], [5.614447, 3.245057, 21.345914], [7.854928, 4.538829, 22.229298], [1.132801, 0.657908, 0.478503], [3.373283, 1.95168, 1.361887], [5.613664, 3.245509, 2.330112], [1.132676, 0.65798, 3.219251], [3.373195, 1.95173, 3.982324], [5.613946, 3.245346, 5.227451], [5.614208, 3.245195, 16.236951], [3.373164, 4.539063, 15.473301], [3.37325, 1.951699, 14.583852], [5.613972, 3.245331, 13.614098], [3.37338, 4.538938, 12.741907], [3.373524, 1.95154, 11.819066], [5.614205, 3.245197, 10.888735], [1.132989, 0.657799, 9.965894], [3.373757, 1.951406, 9.093703], [5.614479, 3.245039, 8.123949], [1.133206, 0.657674, 7.2345], [3.373521, 1.951542, 6.47085], [5.614463, 5.832362, 17.48035], [7.855214, 7.125979, 18.725477], [10.095733, 8.419729, 19.48855], [5.614745, 5.832199, 20.377689], [7.855127, 7.126029, 21.345914], [10.095608, 8.419801, 22.229298], [3.373481, 4.538879, 0.478503], [5.613963, 5.832651, 1.361887], [7.854344, 7.126481, 2.330112], [3.373356, 4.538952, 3.219251], [5.613875, 5.832702, 3.982324], [7.854626, 7.126318, 5.227451], [7.854888, 7.126167, 16.236951], [5.613844, 8.420034, 15.473301], [5.61393, 5.83267, 14.583852], [7.854652, 7.126303, 13.614098], [5.61406, 8.419909, 12.741907], [5.614204, 5.832512, 11.819066], [7.854885, 7.126169, 10.888735], [3.373669, 4.538771, 9.965894], [5.614437, 5.832377, 9.093703], [7.855159, 7.12601, 8.123949], [3.373886, 4.538646, 7.2345], [5.614201, 5.832514, 6.47085], [-1.107577, 1.951391, 17.48035], [1.133174, 3.245007, 18.725477], [3.373693, 4.538757, 19.48855], [-1.107294, 1.951228, 20.377689], [1.133087, 3.245057, 21.345914], [3.373568, 4.538829, 22.229298], [5.614161, 0.657908, 0.478503], [7.854642, 1.95168, 1.361887], [10.095024, 3.245509, 2.330112], [5.614036, 0.65798, 3.219251], [7.854555, 1.95173, 3.982324], [10.095306, 3.245346, 5.227451], [1.132848, 3.245195, 16.236951], [7.854524, 4.539063, 15.473301], [7.85461, 1.951699, 14.583852], [1.132612, 3.245331, 13.614098], [7.85474, 4.538938, 12.741907], [7.854884, 1.95154, 11.819066], [1.132845, 3.245197, 10.888735], [5.614349, 0.657799, 9.965894], [7.855117, 1.951406, 9.093703], [1.133119, 3.245039, 8.123949], [5.614566, 0.657674, 7.2345], [7.854881, 1.951542, 6.47085], [1.133103, 5.832362, 17.48035], [3.373854, 7.125979, 18.725477], [5.614373, 8.419729, 19.48855], [1.133386, 5.832199, 20.377689], [3.373767, 7.126029, 21.345914], [5.614248, 8.419801, 22.229298], [7.854841, 4.538879, 0.478503], [10.095322, 5.832651, 1.361887], [12.335704, 7.126481, 2.330112], [7.854716, 4.538952, 3.219251], [10.095235, 5.832702, 3.982324], [12.335986, 7.126318, 5.227451], [3.373528, 7.126167, 16.236951], [10.095204, 8.420034, 15.473301], [10.09529, 5.83267, 14.583852], [3.373292, 7.126303, 13.614098], [10.09542, 8.419909, 12.741907], [10.095564, 5.832512, 11.819066], [3.373525, 7.126169, 10.888735], [7.855029, 4.538771, 9.965894], [10.095797, 5.832377, 9.093703], [3.373799, 7.12601, 8.123949], [7.855245, 4.538646, 7.2345], [10.095561, 5.832514, 6.47085]]}, "relaxed_by_dft_angstrom": {"symbols": ["W", "W", "W", "W", "W", "W", "W", "W", "W", "W", "W", "W", "W", "W", "W", "W", "W", "W", "W", "W", "W", "W", "W", "W", "W", "W", "W", "W", "W", "W", "W", "W", "W", "W", "W", "W", "W", "W", "W", "W", "W", "W", "W", "W", "W", "W", "W", "W", "W", "W", "W", "W", "W", "W", "W", "W", "W", "W", "W", "W", "W", "W", "W", "W", "W", "W", "W", "W", "W", "W", "W", "W", "W", "W", "W", "W", "W", "W", "W", "W", "W", "W", "W", "W", "W", "W", "W", "W", "W", "W", "W", "W", "W", "W", "W", "W"], "cell": [[8.96272, 0.0, 0.0], [4.48136, 7.761943, 0.0], [-2.24068, 1.293657, 22.683283]], "positions": [[3.37345, 1.951583, 17.48807], [5.614173, 3.245215, 18.728719], [7.8549, 4.538845, 19.471028], [3.373553, 1.951524, 20.388191], [5.614162, 3.245222, 21.335154], [7.854886, 4.538853, 22.244527], [1.132843, 0.657884, 0.463274], [3.373567, 1.951516, 1.372647], [5.614177, 3.245213, 2.31961], [1.132829, 0.657892, 3.236773], [3.373556, 1.951522, 3.979082], [5.61428, 3.245154, 5.219731], [5.614155, 3.245226, 16.237531], [3.373458, 4.538893, 15.479676], [3.373469, 1.951572, 14.577424], [5.614112, 3.245251, 13.626086], [3.373487, 4.538876, 12.730171], [3.373558, 1.951521, 11.828872], [5.614171, 3.245217, 10.878929], [1.132883, 0.657861, 9.97763], [3.373617, 1.951486, 9.081715], [5.614261, 3.245165, 8.130377], [1.132911, 0.657844, 7.228125], [3.373575, 1.951511, 6.47027], [5.61413, 5.832555, 17.48807], [7.854853, 7.126187, 18.728719], [10.09558, 8.419817, 19.471028], [5.614233, 5.832495, 20.388191], [7.854842, 7.126193, 21.335154], [10.095566, 8.419825, 22.244527], [3.373523, 4.538855, 0.463274], [5.614247, 5.832487, 1.372647], [7.854857, 7.126185, 2.31961], [3.373509, 4.538863, 3.236773], [5.614236, 5.832494, 3.979082], [7.85496, 7.126125, 5.219731], [7.854835, 7.126198, 16.237531], [5.614138, 8.419864, 15.479676], [5.614149, 5.832544, 14.577424], [7.854792, 7.126222, 13.626086], [5.614167, 8.419848, 12.730171], [5.614238, 5.832492, 11.828872], [7.854851, 7.126188, 10.878929], [3.373563, 4.538832, 9.97763], [5.614297, 5.832458, 9.081715], [7.854941, 7.126136, 8.130377], [3.373591, 4.538816, 7.228125], [5.614255, 5.832483, 6.47027], [-1.10791, 1.951583, 17.48807], [1.132813, 3.245215, 18.728719], [3.37354, 4.538845, 19.471028], [-1.107807, 1.951524, 20.388191], [1.132802, 3.245222, 21.335154], [3.373526, 4.538853, 22.244527], [5.614203, 0.657884, 0.463274], [7.854927, 1.951516, 1.372647], [10.095537, 3.245213, 2.31961], [5.614189, 0.657892, 3.236773], [7.854916, 1.951522, 3.979082], [10.09564, 3.245154, 5.219731], [1.132795, 3.245226, 16.237531], [7.854818, 4.538893, 15.479676], [7.854829, 1.951572, 14.577424], [1.132752, 3.245251, 13.626086], [7.854847, 4.538876, 12.730171], [7.854918, 1.951521, 11.828872], [1.132811, 3.245217, 10.878929], [5.614243, 0.657861, 9.97763], [7.854977, 1.951486, 9.081715], [1.132901, 3.245165, 8.130377], [5.614271, 0.657844, 7.228125], [7.854935, 1.951511, 6.47027], [1.13277, 5.832555, 17.48807], [3.373493, 7.126187, 18.728719], [5.61422, 8.419817, 19.471028], [1.132873, 5.832495, 20.388191], [3.373482, 7.126193, 21.335154], [5.614206, 8.419825, 22.244527], [7.854883, 4.538855, 0.463274], [10.095607, 5.832487, 1.372647], [12.336217, 7.126185, 2.31961], [7.854869, 4.538863, 3.236773], [10.095596, 5.832494, 3.979082], [12.33632, 7.126125, 5.219731], [3.373475, 7.126198, 16.237531], [10.095498, 8.419864, 15.479676], [10.095509, 5.832544, 14.577424], [3.373432, 7.126222, 13.626086], [10.095527, 8.419848, 12.730171], [10.095598, 5.832492, 11.828872], [3.373491, 7.126188, 10.878929], [7.854923, 4.538832, 9.97763], [10.095657, 5.832458, 9.081715], [3.373581, 7.126136, 8.130377], [7.854951, 4.538816, 7.228125], [10.095615, 5.832483, 6.47027]]}}, {"cell": "Σ3(111) tilt boundary with one Sr", "site": "in place of one W, 0.0 Å from site 3, 14 neighbours at 2.99–3.32 Å and the next at 4.48", "energy_from_the_grain_eV": -2.631, "k_mesh": [5, 5, 2], "energy_eV": -991272.3071805581, "stress_GPa": [[1.3621, 0.0004, -0.0006], [0.0004, 1.3626, 0.0003], [-0.0006, 0.0003, -2.321]], "total_site_moment_bohr_magnetons": 0.0, "start_made_by": "relaxation in the learned potential PET-OMat", "start_angstrom": {"symbols": ["W", "W", "W", "W", "W", "W", "W", "W", "W", "W", "W", "W", "W", "W", "W", "W", "W", "W", "W", "W", "W", "W", "W", "W", "W", "W", "W", "W", "W", "W", "W", "W", "W", "W", "W", "W", "W", "W", "W", "W", "W", "W", "W", "W", "W", "W", "W", "W", "W", "W", "W", "W", "W", "W", "W", "W", "W", "W", "W", "Sr", "W", "W", "W", "W", "W", "W", "W", "W", "W", "W", "W", "W", "W", "W", "W", "W", "W", "W", "W", "W", "W", "W", "W", "W", "W", "W", "W", "W", "W", "W", "W", "W", "W", "W", "W", "W"], "cell": [[8.96272, 0.0, 0.0], [4.48136, 7.761943, 0.0], [-2.24068, 1.293657, 22.683283]], "positions": [[3.374802, 1.955244, 17.488246], [5.615926, 3.248423, 18.723503], [7.856529, 4.542346, 19.451057], [3.375448, 1.954872, 20.36909], [5.615334, 3.248543, 21.315862], [7.856438, 4.542398, 22.22514], [1.13452, 0.656916, 0.426126], [3.386132, 1.948703, 1.341722], [5.615747, 3.269965, 2.268286], [1.134196, 0.645967, 3.184743], [3.462253, 1.904754, 3.946794], [5.616958, 3.285992, 5.223518], [5.613841, 3.249964, 16.243286], [3.373521, 4.543522, 15.496206], [3.374021, 1.955695, 14.597889], [5.61436, 3.249665, 13.646916], [3.371883, 4.541897, 12.756328], [3.374929, 1.955172, 11.859281], [5.614622, 3.252951, 10.914978], [1.133337, 0.657593, 10.022775], [3.385148, 1.94927, 9.1225], [5.614497, 3.270327, 8.190867], [1.132615, 0.646198, 7.289731], [3.459176, 1.906531, 6.511764], [5.615382, 5.836274, 17.488934], [7.856798, 7.129728, 18.723503], [10.097381, 8.423218, 19.454069], [5.618203, 5.834644, 20.370521], [7.856399, 7.13018, 21.315862], [10.100204, 8.421589, 22.216086], [3.379046, 4.544549, 0.426126], [5.615767, 5.836051, 1.349339], [7.838052, 7.119112, 2.268286], [3.388366, 4.550304, 3.184743], [5.616281, 5.835755, 3.97784], [7.824778, 7.11005, 5.223518], [7.854421, 7.130763, 16.243286], [5.614007, 8.424158, 15.496206], [5.614381, 5.836852, 14.597305], [7.85494, 7.130463, 13.646916], [5.614596, 8.42639, 12.756328], [5.614727, 5.836651, 11.860845], [7.852225, 7.128593, 10.914978], [3.377868, 4.545235, 10.022775], [5.614795, 5.836612, 9.114572], [7.837115, 7.120014, 8.190867], [3.387374, 4.551557, 7.289731], [5.614357, 5.836865, 6.481444], [-1.106488, 1.955106, 17.488688], [1.134857, 3.248476, 18.722947], [3.375094, 4.542544, 19.454033], [-1.105986, 1.957326, 20.370508], [1.134726, 3.248553, 21.315551], [3.375253, 4.545561, 22.216065], [5.615862, 0.661367, 0.432099], [7.844951, 1.948622, 1.341926], [10.097275, 3.248651, 2.223576], [5.615693, 0.661466, 3.226107], [7.770605, 1.904382, 3.947317], [10.09626, 3.249238, 5.22371], [1.132645, 3.249754, 16.24214], [7.85448, 4.54353, 15.496369], [7.854786, 1.955818, 14.597964], [1.132987, 3.249557, 13.647717], [7.857265, 4.541922, 12.756453], [7.854504, 1.955152, 11.859424], [1.133151, 3.249462, 10.905175], [5.61462, 0.662084, 10.016042], [7.843759, 1.949184, 9.122494], [1.133103, 3.24949, 8.234764], [5.613564, 0.662693, 7.244573], [7.769998, 1.90642, 6.512155], [1.134276, 5.836224, 17.488688], [3.375377, 7.129541, 18.72336], [5.61564, 8.423284, 19.454033], [1.132606, 5.83468, 20.370508], [3.375099, 7.129701, 21.314444], [5.613106, 8.421638, 22.216065], [7.852477, 4.544686, 0.426205], [10.096972, 5.849236, 1.341926], [12.356475, 7.118931, 2.268197], [7.84325, 4.550013, 3.18478], [10.098111, 5.935742, 3.947317], [12.370397, 7.110893, 5.22379], [3.373512, 7.130618, 16.243193], [10.095411, 8.424356, 15.496255], [10.095656, 5.837121, 14.597964], [3.373826, 7.130436, 13.647015], [10.095995, 8.42402, 12.757471], [10.096093, 5.837697, 11.859424], [3.377163, 7.12851, 10.914954], [7.851331, 4.545347, 10.022895], [10.095888, 5.849987, 9.122494], [3.391825, 7.120045, 8.19112], [7.841111, 4.551248, 7.29051], [10.096043, 5.935248, 6.512155]]}, "relaxed_by_dft_angstrom": {"symbols": ["W", "W", "W", "W", "W", "W", "W", "W", "W", "W", "W", "W", "W", "W", "W", "W", "W", "W", "W", "W", "W", "W", "W", "W", "W", "W", "W", "W", "W", "W", "W", "W", "W", "W", "W", "W", "W", "W", "W", "W", "W", "W", "W", "W", "W", "W", "W", "W", "W", "W", "W", "W", "W", "W", "W", "W", "W", "W", "W", "Sr", "W", "W", "W", "W", "W", "W", "W", "W", "W", "W", "W", "W", "W", "W", "W", "W", "W", "W", "W", "W", "W", "W", "W", "W", "W", "W", "W", "W", "W", "W", "W", "W", "W", "W", "W", "W"], "cell": [[8.96272, 0.0, 0.0], [4.48136, 7.761943, 0.0], [-2.24068, 1.293657, 22.683283]], "positions": [[3.374548, 1.955391, 17.492941], [5.614998, 3.24745, 18.718635], [7.856539, 4.542341, 19.439777], [3.37523, 1.954997, 20.358956], [5.613231, 3.246992, 21.309988], [7.856676, 4.542262, 22.216984], [1.134566, 0.658859, 0.419366], [3.387251, 1.948057, 1.328372], [5.615783, 3.276705, 2.257108], [1.134473, 0.648243, 3.167982], [3.472752, 1.898693, 3.936825], [5.615536, 3.302081, 5.222048], [5.615967, 3.251812, 16.244995], [3.37416, 4.543317, 15.508235], [3.374817, 1.955236, 14.607196], [5.614326, 3.250096, 13.652004], [3.370696, 4.541017, 12.766616], [3.375936, 1.954589, 11.865979], [5.614496, 3.252879, 10.928335], [1.133125, 0.659663, 10.028947], [3.386989, 1.948208, 9.133904], [5.614493, 3.275792, 8.20197], [1.133195, 0.648337, 7.301032], [3.469384, 1.900637, 6.519911], [5.613986, 5.837079, 17.486615], [7.857176, 7.131017, 18.718635], [10.097921, 8.422907, 19.443926], [5.619785, 5.833731, 20.358079], [7.85669, 7.132777, 21.309988], [10.100079, 8.421661, 22.201097], [3.377387, 4.543538, 0.419366], [5.615865, 5.835994, 1.337676], [7.832234, 7.11571, 2.257108], [3.386534, 4.548927, 3.167982], [5.615778, 5.836045, 3.970971], [7.810135, 7.103236, 5.222048], [7.853884, 7.127998, 16.244995], [5.614504, 8.423707, 15.508235], [5.614329, 5.836881, 14.597677], [7.85455, 7.130277, 13.652004], [5.614764, 8.427856, 12.766616], [5.614303, 5.836896, 11.864079], [7.852225, 7.128738, 10.928335], [3.37597, 4.544384, 10.028947], [5.614482, 5.836793, 9.125283], [7.83238, 7.117284, 8.20197], [3.385813, 4.549986, 7.301032], [5.614684, 5.836676, 6.485947], [-1.106973, 1.954291, 17.489423], [1.135543, 3.248081, 18.716381], [3.37534, 4.543043, 19.443147], [-1.105875, 1.959258, 20.35774], [1.13723, 3.247107, 21.309353], [3.375291, 4.545433, 22.200849], [5.615985, 0.661297, 0.425027], [7.844636, 1.948099, 1.32844], [10.097315, 3.248629, 2.230577], [5.615772, 0.661419, 3.191203], [7.758811, 1.898803, 3.936561], [10.096153, 3.249299, 5.231159], [1.131657, 3.250324, 16.242488], [7.854915, 4.543279, 15.506255], [7.854071, 1.95506, 14.604108], [1.133285, 3.249384, 13.652246], [7.858272, 4.54134, 12.765708], [7.852988, 1.954378, 11.865772], [1.133018, 3.249539, 10.915456], [5.614534, 0.662135, 10.025983], [7.84209, 1.948082, 9.133823], [1.133253, 3.249403, 8.229769], [5.614533, 0.662135, 7.276208], [7.759885, 1.900454, 6.519878], [1.13474, 5.837052, 17.489423], [3.374732, 7.129913, 18.724046], [5.615331, 8.422822, 19.443147], [1.130987, 5.833617, 20.35774], [3.375115, 7.129692, 21.31125], [5.613237, 8.421669, 22.200849], [7.854415, 4.543567, 0.419455], [10.097267, 5.84977, 1.32844], [12.362333, 7.115548, 2.25736], [7.844969, 4.549021, 3.167713], [10.097047, 5.948745, 3.936561], [12.382939, 7.103651, 5.222543], [3.375062, 7.129723, 16.248855], [10.095979, 8.424028, 15.506419], [10.095956, 5.838119, 14.604108], [3.374396, 7.130107, 13.653965], [10.095498, 8.424306, 12.767209], [10.096005, 5.839397, 11.865772], [3.376706, 7.128774, 10.928745], [7.85308, 4.544338, 10.02888], [10.096009, 5.851983, 9.133823], [3.396645, 7.117262, 8.202049], [7.843347, 4.549957, 7.300744], [10.096153, 5.946989, 6.519878]]}}, {"cell": "Σ3(111) tilt boundary with one Sr", "site": "in place of one W, 0.6 Å from site 2, 17 neighbours at 2.76–3.65 Å and the next at 4.54", "energy_from_the_grain_eV": -2.561, "k_mesh": [5, 5, 2], "energy_eV": -991272.3106522869, "stress_GPa": [[1.3522, 0.0, -0.0018], [0.0, 1.3523, 0.001], [-0.0018, 0.001, -0.8628]], "total_site_moment_bohr_magnetons": 0.0, "start_made_by": "relaxation in the learned potential PET-OMat", "start_angstrom": {"symbols": ["W", "W", "W", "W", "W", "W", "W", "W", "W", "Sr", "W", "W", "W", "W", "W", "W", "W", "W", "W", "W", "W", "W", "W", "W", "W", "W", "W", "W", "W", "W", "W", "W", "W", "W", "W", "W", "W", "W", "W", "W", "W", "W", "W", "W", "W", "W", "W", "W", "W", "W", "W", "W", "W", "W", "W", "W", "W", "W", "W", "W", "W", "W", "W", "W", "W", "W", "W", "W", "W", "W", "W", "W", "W", "W", "W", "W", "W", "W", "W", "W", "W", "W", "W", "W", "W", "W", "W", "W", "W", "W", "W", "W", "W", "W", "W", "W"], "cell": [[8.96272, 0.0, 0.0], [4.48136, 7.761943, 0.0], [-2.24068, 1.293657, 22.683283]], "positions": [[3.374962, 1.954715, 17.483379], [5.621312, 3.245534, 18.721024], [7.856631, 4.540916, 19.464236], [3.37565, 1.958533, 20.373257], [5.615942, 3.248636, 21.320899], [7.856783, 4.545511, 22.232198], [1.134839, 0.661173, 0.452335], [3.359002, 1.945849, 1.363905], [5.616059, 3.248568, 2.235602], [1.134806, 0.661193, 3.854113], [3.519434, 2.037502, 3.985879], [5.616501, 3.248313, 5.15832], [5.613297, 3.250163, 16.234365], [3.37353, 4.543293, 15.480916], [3.373721, 1.955735, 14.580447], [5.614259, 3.249608, 13.627481], [3.374348, 4.542821, 12.735159], [3.374193, 1.955896, 11.836167], [5.614529, 3.249451, 10.881532], [1.13309, 0.662182, 9.997401], [3.372867, 1.955384, 9.09115], [5.614477, 3.249482, 8.108508], [1.132788, 0.662356, 7.266136], [3.342218, 1.938424, 6.479147], [5.61602, 5.836342, 17.483379], [7.856809, 7.129499, 18.722896], [10.098498, 8.423944, 19.464236], [5.613059, 5.833837, 20.373257], [7.856663, 7.129583, 21.321955], [10.094594, 8.421515, 22.232198], [3.378958, 4.540159, 0.425724], [5.615719, 5.854597, 1.363905], [7.902516, 7.103111, 2.296844], [3.364662, 4.548412, 3.202969], [5.61656, 5.669832, 3.985879], [7.961703, 7.068938, 5.261756], [7.854581, 7.130786, 16.23587], [5.613568, 8.424635, 15.482152], [5.614516, 5.836907, 14.580447], [7.855264, 7.130391, 13.630147], [5.614342, 8.424189, 12.737461], [5.614614, 5.836418, 11.836167], [7.856402, 7.129734, 10.889143], [3.379146, 4.54005, 9.987229], [5.614392, 5.837821, 9.09115], [7.859607, 7.127884, 8.159557], [3.380932, 4.539019, 7.240197], [5.613757, 5.872845, 6.479147], [-1.106456, 1.955184, 17.488905], [1.129658, 3.245495, 18.721583], [3.375311, 4.542264, 19.450686], [-1.105917, 1.954875, 20.399718], [1.134346, 3.248579, 21.321069], [3.375559, 4.54212, 22.227559], [5.616187, 0.665137, 0.425546], [7.872859, 1.945604, 1.364079], [10.097351, 3.301238, 2.298245], [5.615863, 0.648872, 3.202262], [7.713702, 2.037493, 3.98522], [10.097734, 3.370714, 5.26181], [1.133124, 3.250231, 16.235001], [7.854358, 4.542929, 15.481575], [7.854856, 1.955998, 14.580599], [1.132919, 3.250018, 13.629899], [7.854624, 4.542728, 12.735366], [7.854983, 1.955926, 11.836329], [1.133119, 3.250864, 10.888939], [5.614497, 0.668347, 9.987254], [7.855983, 1.955346, 9.091098], [1.132839, 3.255083, 8.159328], [5.613762, 0.671898, 7.240033], [7.886671, 1.93763, 6.479025], [1.133764, 5.836423, 17.483494], [3.37552, 7.135442, 18.721583], [5.614823, 8.42391, 19.464394], [1.138091, 5.833924, 20.373358], [3.375194, 7.129839, 21.321069], [5.619041, 8.421475, 22.2322], [7.85344, 4.540173, 0.425546], [10.097553, 5.835805, 1.361918], [12.292451, 7.103264, 2.298245], [7.867364, 4.548586, 3.202262], [10.09719, 5.836015, 3.993456], [12.232475, 7.068194, 5.26181], [3.373151, 7.130073, 16.235001], [10.095619, 8.424907, 15.481575], [10.095387, 5.837056, 14.581464], [3.373234, 7.130357, 13.629899], [10.095927, 8.424778, 12.735366], [10.095937, 5.836738, 11.837907], [3.372601, 7.12976, 10.888939], [7.849815, 4.540031, 9.987254], [10.095696, 5.836877, 9.097445], [3.368808, 7.127893, 8.159328], [7.846371, 4.538891, 7.240033], [10.094793, 5.837399, 6.491338]]}, "relaxed_by_dft_angstrom": {"symbols": ["W", "W", "W", "W", "W", "W", "W", "W", "W", "Sr", "W", "W", "W", "W", "W", "W", "W", "W", "W", "W", "W", "W", "W", "W", "W", "W", "W", "W", "W", "W", "W", "W", "W", "W", "W", "W", "W", "W", "W", "W", "W", "W", "W", "W", "W", "W", "W", "W", "W", "W", "W", "W", "W", "W", "W", "W", "W", "W", "W", "W", "W", "W", "W", "W", "W", "W", "W", "W", "W", "W", "W", "W", "W", "W", "W", "W", "W", "W", "W", "W", "W", "W", "W", "W", "W", "W", "W", "W", "W", "W", "W", "W", "W", "W", "W", "W"], "cell": [[8.96272, 0.0, 0.0], [4.48136, 7.761943, 0.0], [-2.24068, 1.293657, 22.683283]], "positions": [[3.374429, 1.953286, 17.482528], [5.627079, 3.242206, 18.714966], [7.856837, 4.544079, 19.468483], [3.375393, 1.959901, 20.36025], [5.615649, 3.248805, 21.319072], [7.856602, 4.544763, 22.219479], [1.134509, 0.661364, 0.453435], [3.352919, 1.942145, 1.354445], [5.615952, 3.24863, 2.218817], [1.134234, 0.661522, 3.876146], [3.519341, 2.038197, 3.979937], [5.61496, 3.249203, 5.123548], [5.609657, 3.252265, 16.234252], [3.374826, 4.542545, 15.48254], [3.373973, 1.954819, 14.583634], [5.614292, 3.249588, 13.627328], [3.373862, 4.543101, 12.740108], [3.373999, 1.955392, 11.839457], [5.614427, 3.24951, 10.891847], [1.133065, 0.662197, 10.001838], [3.374432, 1.956003, 9.101284], [5.614461, 3.24949, 8.103], [1.132994, 0.662238, 7.287084], [3.338625, 1.935219, 6.48385], [5.616991, 5.837517, 17.482528], [7.856514, 7.12967, 18.717711], [10.095863, 8.422185, 19.468483], [5.611745, 5.833375, 20.36025], [7.856577, 7.129633, 21.320315], [10.095153, 8.422046, 22.219479], [3.380575, 4.539226, 0.424114], [5.615885, 5.861716, 1.354445], [7.903595, 7.102487, 2.294138], [3.359548, 4.551365, 3.179188], [5.615912, 5.669565, 3.979937], [7.961633, 7.068979, 5.272085], [7.855485, 7.130264, 16.235253], [5.612743, 8.425111, 15.488056], [5.615436, 5.837146, 14.583634], [7.856194, 7.129855, 13.634204], [5.613605, 8.424614, 12.741981], [5.614953, 5.836837, 11.839457], [7.857522, 7.129088, 10.897233], [3.383544, 4.537511, 9.990093], [5.61464, 5.836157, 9.101284], [7.862333, 7.12631, 8.171948], [3.379663, 4.539752, 7.250594], [5.614736, 5.877558, 6.48385], [-1.106938, 1.955463, 17.504465], [1.123391, 3.241848, 18.715512], [3.375005, 4.542441, 19.440395], [-1.105927, 1.95488, 20.389664], [1.134901, 3.248695, 21.319444], [3.375348, 4.542243, 22.213551], [5.616044, 0.667448, 0.424125], [7.878894, 1.94212, 1.354304], [10.097105, 3.302993, 2.294145], [5.615661, 0.64349, 3.179152], [7.712003, 2.038474, 3.979853], [10.096272, 3.371429, 5.271719], [1.138215, 3.25282, 16.235088], [7.854404, 4.540664, 15.487455], [7.85504, 1.955892, 14.590098], [1.133332, 3.25079, 13.631658], [7.854994, 4.542069, 12.741554], [7.854839, 1.956008, 11.840295], [1.133188, 3.25236, 10.897346], [5.614597, 0.673325, 9.990223], [7.854799, 1.956031, 9.101825], [1.133304, 3.257766, 8.171839], [5.614838, 0.668561, 7.251424], [7.890651, 1.935332, 6.483348], [1.13189, 5.837504, 17.480642], [3.375545, 7.142693, 18.715512], [5.617419, 8.422412, 19.468841], [1.138985, 5.833408, 20.359975], [3.37537, 7.129301, 21.319444], [5.618163, 8.421982, 22.219938], [7.851367, 4.539141, 0.424125], [10.09731, 5.835946, 1.346997], [12.290808, 7.102599, 2.294145], [7.871924, 4.551451, 3.179152], [10.097128, 5.83605, 3.991326], [12.231125, 7.069102, 5.271719], [3.373455, 7.124369, 16.235088], [10.097604, 8.426, 15.487455], [10.094822, 5.837382, 14.583109], [3.372771, 7.129613, 13.631658], [10.096682, 8.424786, 12.741554], [10.095443, 5.837023, 11.836124], [3.37134, 7.128952, 10.897346], [7.845554, 4.537455, 9.990223], [10.095852, 5.836787, 9.105264], [3.366716, 7.126149, 8.171839], [7.8498, 4.539629, 7.251424], [10.0959, 5.83676, 6.494265]]}}, {"cell": "clean Σ5(310) tilt boundary", "k_mesh": [4, 3, 2], "energy_eV": -1122879.6833611936, "stress_GPa": [[5.3505, -0.0, -0.0], [-0.0, 3.3657, -0.0], [-0.0, -0.0, 0.2856]], "total_site_moment_bohr_magnetons": 0.0, "start_made_by": "relaxation in the learned potential PET-OMat", "start_angstrom": {"symbols": ["W", "W", "W", "W", "W", "W", "W", "W", "W", "W", "W", "W", "W", "W", "W", "W", "W", "W", "W", "W", "W", "W", "W", "W", "W", "W", "W", "W", "W", "W", "W", "W", "W", "W", "W", "W", "W", "W", "W", "W", "W", "W", "W", "W", "W", "W", "W", "W", "W", "W", "W", "W", "W", "W", "W", "W", "W", "W", "W", "W", "W", "W", "W", "W", "W", "W", "W", "W", "W", "W", "W", "W", "W", "W", "W", "W", "W", "W", "W", "W", "W", "W", "W", "W", "W", "W", "W", "W", "W", "W", "W", "W", "W", "W", "W", "W", "W", "W", "W", "W", "W", "W", "W", "W", "W", "W", "W", "W"], "cell": [[9.5064, 0.0, 0.0], [0.0, 10.020625, -0.0], [0.0, 0.0, 18.675206]], "positions": [[2.373036, 4.049415, 14.532093], [3.667235, 2.016267, 15.774028], [3.725442, 5.015273, 16.673245], [2.123932, 3.023642, 17.701114], [0.545757, 0.999343, 0.038928], [3.714557, 4.023416, 1.012449], [2.123932, 1.999118, 2.02547], [2.141042, 5.017799, 3.053339], [3.667235, 3.006492, 3.952556], [1.078836, 2.016267, 13.290159], [2.605029, 0.00496, 12.390942], [2.622139, 3.023642, 11.363073], [1.031514, 0.999343, 10.350052], [8.953514, 9.033728, 9.376531], [2.622139, 1.999118, 8.363511], [1.020629, 0.007487, 7.335642], [1.078836, 3.006492, 6.436425], [2.373036, 0.973344, 5.19449], [3.957436, 9.059728, 14.532093], [5.251635, 7.02658, 15.774028], [5.309842, 0.00496, 16.673245], [3.708332, 8.033954, 17.701114], [2.130157, 6.009656, 0.038928], [5.298957, 9.033728, 1.012449], [3.708332, 7.00943, 2.02547], [3.725442, 0.007487, 3.053339], [5.251635, 8.016805, 3.952556], [2.663236, 7.02658, 13.290159], [4.189429, 5.015273, 12.390942], [4.206539, 8.033954, 11.363073], [2.615914, 6.009656, 10.350052], [1.031514, 4.023416, 9.376531], [4.206539, 7.00943, 8.363511], [2.605029, 5.017799, 7.335642], [2.663236, 8.016805, 6.436425], [3.957436, 5.983657, 5.19449], [5.541836, 4.049415, 14.532093], [6.836035, 2.016267, 15.774028], [6.894242, 5.015273, 16.673245], [5.292732, 3.023642, 17.701114], [3.714557, 0.999343, 0.038928], [6.883357, 4.023416, 1.012449], [5.292732, 1.999118, 2.02547], [5.309842, 5.017799, 3.053339], [6.836035, 3.006492, 3.952556], [4.247636, 2.016267, 13.290159], [5.773829, 0.00496, 12.390942], [5.790939, 3.023642, 11.363073], [4.200314, 0.999343, 10.350052], [2.615914, 9.033728, 9.376531], [5.790939, 1.999118, 8.363511], [4.189429, 0.007487, 7.335642], [4.247636, 3.006492, 6.436425], [5.541836, 0.973344, 5.19449], [7.126236, 9.059728, 14.532093], [8.420435, 7.02658, 15.774028], [8.478642, 0.00496, 16.673245], [6.877132, 8.033954, 17.701114], [5.298957, 6.009656, 0.038928], [8.467757, 9.033728, 1.012449], [6.877132, 7.00943, 2.02547], [6.894242, 0.007487, 3.053339], [8.420435, 8.016805, 3.952556], [5.832036, 7.02658, 13.290159], [7.358229, 5.015273, 12.390942], [7.375339, 8.033954, 11.363073], [5.784714, 6.009656, 10.350052], [4.200314, 4.023416, 9.376531], [7.375339, 7.00943, 8.363511], [5.773829, 5.017799, 7.335642], [5.832036, 8.016805, 6.436425], [7.126236, 5.983657, 5.19449], [8.710636, 4.049415, 14.532093], [0.498435, 2.016267, 15.774028], [0.556642, 5.015273, 16.673245], [8.461532, 3.023642, 17.701114], [6.883357, 0.999343, 0.038928], [0.545757, 4.023416, 1.012449], [8.461532, 1.999118, 2.02547], [8.478642, 5.017799, 3.053339], [0.498435, 3.006492, 3.952556], [7.416436, 2.016267, 13.290159], [8.942629, 0.00496, 12.390942], [8.959739, 3.023642, 11.363073], [7.369114, 0.999343, 10.350052], [5.784714, 9.033728, 9.376531], [8.959739, 1.999118, 8.363511], [7.358229, 0.007487, 7.335642], [7.416436, 3.006492, 6.436425], [8.710636, 0.973344, 5.19449], [0.788636, 9.059728, 14.532093], [2.082835, 7.02658, 15.774028], [2.141042, 0.00496, 16.673245], [0.539532, 8.033954, 17.701114], [8.467757, 6.009656, 0.038928], [2.130157, 9.033728, 1.012449], [0.539532, 7.00943, 2.02547], [0.556642, 0.007487, 3.053339], [2.082835, 8.016805, 3.952556], [9.000836, 7.02658, 13.290159], [1.020629, 5.015273, 12.390942], [1.037739, 8.033954, 11.363073], [8.953514, 6.009656, 10.350052], [7.369114, 4.023416, 9.376531], [1.037739, 7.00943, 8.363511], [8.942629, 5.017799, 7.335642], [9.000836, 8.016805, 6.436425], [0.788636, 5.983657, 5.19449]]}, "relaxed_by_dft_angstrom": {"symbols": ["W", "W", "W", "W", "W", "W", "W", "W", "W", "W", "W", "W", "W", "W", "W", "W", "W", "W", "W", "W", "W", "W", "W", "W", "W", "W", "W", "W", "W", "W", "W", "W", "W", "W", "W", "W", "W", "W", "W", "W", "W", "W", "W", "W", "W", "W", "W", "W", "W", "W", "W", "W", "W", "W", "W", "W", "W", "W", "W", "W", "W", "W", "W", "W", "W", "W", "W", "W", "W", "W", "W", "W", "W", "W", "W", "W", "W", "W", "W", "W", "W", "W", "W", "W", "W", "W", "W", "W", "W", "W", "W", "W", "W", "W", "W", "W", "W", "W", "W", "W", "W", "W", "W", "W", "W", "W", "W", "W"], "cell": [[9.5064, 0.0, 0.0], [0.0, 10.020625, 0.0], [0.0, 0.0, 18.675206]], "positions": [[2.373036, 4.037517, 14.532093], [3.594431, 2.003115, 15.765223], [3.662428, 5.007804, 16.67887], [2.076861, 3.022158, 17.704202], [0.490946, 1.002311, 0.036377], [3.659746, 4.020448, 1.015001], [2.076861, 2.000601, 2.022382], [2.078028, 5.025268, 3.047714], [3.594431, 3.019645, 3.961361], [1.15164, 2.003115, 13.298964], [2.668043, -0.002508, 12.385317], [2.66921, 3.022158, 11.359985], [1.086325, 1.002311, 10.352604], [9.008325, 9.030761, 9.37398], [2.66921, 2.000601, 8.366599], [1.083643, 0.014955, 7.341267], [1.15164, 3.019645, 6.42762], [2.373036, 0.985242, 5.19449], [3.957436, 9.047829, 14.532093], [5.178831, 7.013427, 15.765223], [5.246828, -0.002508, 16.67887], [3.661261, 8.032471, 17.704202], [2.075346, 6.012623, 0.036377], [5.244146, 9.030761, 1.015001], [3.661261, 7.010914, 2.022382], [3.662428, 0.014955, 3.047714], [5.178831, 8.029957, 3.961361], [2.73604, 7.013427, 13.298964], [4.252443, 5.007804, 12.385317], [4.25361, 8.032471, 11.359985], [2.670725, 6.012623, 10.352604], [1.086325, 4.020448, 9.37398], [4.25361, 7.010914, 8.366599], [2.668043, 5.025268, 7.341267], [2.73604, 8.029957, 6.42762], [3.957436, 5.995555, 5.19449], [5.541836, 4.037517, 14.532093], [6.763231, 2.003115, 15.765223], [6.831228, 5.007804, 16.67887], [5.245661, 3.022158, 17.704202], [3.659746, 1.002311, 0.036377], [6.828546, 4.020448, 1.015001], [5.245661, 2.000601, 2.022382], [5.246828, 5.025268, 3.047714], [6.763231, 3.019645, 3.961361], [4.32044, 2.003115, 13.298964], [5.836843, -0.002508, 12.385317], [5.83801, 3.022158, 11.359985], [4.255125, 1.002311, 10.352604], [2.670725, 9.030761, 9.37398], [5.83801, 2.000601, 8.366599], [4.252443, 0.014955, 7.341267], [4.32044, 3.019645, 6.42762], [5.541836, 0.985242, 5.19449], [7.126236, 9.047829, 14.532093], [8.347631, 7.013427, 15.765223], [8.415628, -0.002508, 16.67887], [6.830061, 8.032471, 17.704202], [5.244146, 6.012623, 0.036377], [8.412946, 9.030761, 1.015001], [6.830061, 7.010914, 2.022382], [6.831228, 0.014955, 3.047714], [8.347631, 8.029957, 3.961361], [5.90484, 7.013427, 13.298964], [7.421243, 5.007804, 12.385317], [7.42241, 8.032471, 11.359985], [5.839525, 6.012623, 10.352604], [4.255125, 4.020448, 9.37398], [7.42241, 7.010914, 8.366599], [5.836843, 5.025268, 7.341267], [5.90484, 8.029957, 6.42762], [7.126236, 5.995555, 5.19449], [8.710636, 4.037517, 14.532093], [0.425631, 2.003115, 15.765223], [0.493628, 5.007804, 16.67887], [8.414461, 3.022158, 17.704202], [6.828546, 1.002311, 0.036377], [0.490946, 4.020448, 1.015001], [8.414461, 2.000601, 2.022382], [8.415628, 5.025268, 3.047714], [0.425631, 3.019645, 3.961361], [7.48924, 2.003115, 13.298964], [9.005643, -0.002508, 12.385317], [9.00681, 3.022158, 11.359985], [7.423925, 1.002311, 10.352604], [5.839525, 9.030761, 9.37398], [9.00681, 2.000601, 8.366599], [7.421243, 0.014955, 7.341267], [7.48924, 3.019645, 6.42762], [8.710636, 0.985242, 5.19449], [0.788636, 9.047829, 14.532093], [2.010031, 7.013427, 15.765223], [2.078028, -0.002508, 16.67887], [0.492461, 8.032471, 17.704202], [8.412946, 6.012623, 0.036377], [2.075346, 9.030761, 1.015001], [0.492461, 7.010914, 2.022382], [0.493628, 0.014955, 3.047714], [2.010031, 8.029957, 3.961361], [9.07364, 7.013427, 13.298964], [1.083643, 5.007804, 12.385317], [1.08481, 8.032471, 11.359985], [9.008325, 6.012623, 10.352604], [7.423925, 4.020448, 9.37398], [1.08481, 7.010914, 8.366599], [9.005643, 5.025268, 7.341267], [9.07364, 8.029957, 6.42762], [0.788636, 5.995555, 5.19449]]}}, {"cell": "Σ5(310) tilt boundary with one Sr", "site": "in place of one W, 0.2 Å from site 2, 14 neighbours at 2.76–3.44 Å and the next at 4.10", "energy_from_the_grain_eV": -2.054, "k_mesh": [4, 3, 2], "energy_eV": -1116033.4320791184, "stress_GPa": [[3.8722, 0.0, -0.1185], [0.0, 1.9555, 0.0], [-0.1185, 0.0, -1.6992]], "total_site_moment_bohr_magnetons": 0.0, "start_made_by": "relaxation in the learned potential PET-OMat", "start_angstrom": {"symbols": ["W", "W", "W", "W", "W", "W", "W", "W", "W", "W", "W", "W", "W", "W", "W", "W", "W", "W", "W", "W", "W", "W", "W", "W", "W", "W", "W", "W", "W", "W", "W", "W", "W", "W", "W", "W", "W", "W", "W", "W", "W", "W", "W", "W", "W", "W", "W", "W", "W", "W", "W", "W", "W", "W", "W", "W", "W", "W", "W", "W", "W", "W", "W", "W", "W", "W", "W", "W", "W", "W", "W", "Sr", "W", "W", "W", "W", "W", "W", "W", "W", "W", "W", "W", "W", "W", "W", "W", "W", "W", "W", "W", "W", "W", "W", "W", "W", "W", "W", "W", "W", "W", "W", "W", "W", "W", "W", "W", "W"], "cell": [[9.5064, 0.0, 0.0], [0.0, 10.020625, 0.0], [0.0, 0.0, 18.675206]], "positions": [[2.374177, 4.043066, 14.537868], [3.592783, 2.005941, 15.7671], [3.662137, 5.011055, 16.674163], [2.077149, 3.024143, 17.691362], [0.494757, 1.010283, 0.033388], [3.654226, 4.023296, 1.008079], [2.076046, 2.019591, 2.021842], [2.070784, 5.036055, 3.043049], [3.59399, 3.023403, 3.967093], [1.155571, 2.005941, 13.308638], [2.668515, 0.001438, 12.398027], [2.671204, 3.024143, 11.384375], [1.090587, 1.008785, 10.368036], [9.011576, 9.034902, 9.397921], [2.672307, 2.019591, 8.378688], [1.085308, 0.021653, 7.35399], [1.154364, 3.023403, 6.433439], [2.374177, 0.998042, 5.200265], [3.957154, 9.055237, 14.536793], [5.174515, 7.019015, 15.764168], [5.246768, 0.001545, 16.675868], [3.660177, 8.040594, 17.6971], [2.075253, 6.018637, 0.027888], [5.243177, 9.034902, 1.002611], [3.661076, 7.022453, 2.006603], [3.663046, 0.021653, 3.046541], [5.144031, 8.052429, 3.964062], [2.738863, 7.018729, 13.309566], [4.251297, 5.011057, 12.402395], [4.25513, 8.040674, 11.378337], [2.673101, 6.018637, 10.372644], [1.094127, 4.023296, 9.392453], [4.241417, 7.025356, 8.399028], [2.67757, 5.036055, 7.357481], [2.722731, 8.045577, 6.442124], [3.903278, 6.032006, 5.178564], [5.541078, 4.037122, 14.536384], [6.762572, 2.003704, 15.765841], [6.83248, 5.012228, 16.665086], [5.242498, 3.024372, 17.696091], [3.657766, 1.008785, 0.032496], [6.820635, 4.012871, 0.97826], [5.243705, 1.985961, 2.008259], [5.189312, 4.999317, 2.954056], [6.757047, 2.951345, 3.933231], [4.320916, 2.005142, 13.307174], [5.835888, 0.00222, 12.400497], [5.840764, 3.024293, 11.379997], [4.253596, 1.010283, 10.367143], [2.669863, 9.039376, 9.390827], [5.838943, 1.984533, 8.391324], [4.246201, 0.029006, 7.354705], [4.348094, 3.043425, 6.42946], [5.531875, 0.971872, 5.193088], [7.127377, 9.056148, 14.537868], [8.346605, 7.01989, 15.761229], [8.418866, 0.00222, 16.67524], [6.829511, 8.037909, 17.696415], [5.242127, 6.021475, 0.008743], [8.415769, 9.034769, 0.997647], [6.829398, 7.021117, 1.995923], [6.833559, 0.003465, 3.03809], [8.437186, 8.088116, 3.913532], [5.908149, 7.01989, 13.314509], [7.422274, 5.012228, 12.410651], [7.425242, 8.037909, 11.379322], [5.843379, 6.024748, 10.401465], [4.260913, 4.025345, 9.395381], [7.425355, 7.021117, 8.404607], [5.815617, 5.009577, 7.506184], [5.817568, 8.088116, 6.486999], [7.127377, 5.800479, 5.200265], [8.713676, 4.037122, 14.539352], [0.427438, 2.005142, 15.768564], [0.497057, 5.011057, 16.673342], [8.413989, 3.024293, 17.69574], [6.829356, 1.000312, 0.026052], [0.48744, 4.025345, 1.005151], [8.41581, 1.984533, 2.009206], [8.439138, 5.009577, 2.894346], [0.40026, 3.043425, 3.971071], [7.492182, 2.003704, 13.309897], [9.007986, 0.001545, 12.399869], [9.012255, 3.024372, 11.379646], [7.425397, 1.000312, 10.374479], [5.838984, 9.034769, 9.402884], [9.011049, 1.985961, 8.392272], [7.421195, 0.003465, 7.362441], [7.497707, 2.951345, 6.4673], [8.722879, 0.971872, 5.207443], [0.7912, 9.055237, 14.538944], [2.009491, 7.018729, 15.766171], [2.079839, 0.001438, 16.67771], [0.493223, 8.040674, 17.6974], [8.411374, 6.024748, -0.000934], [2.07849, 9.039376, 1.009705], [0.506936, 7.025356, 2.001503], [0.502153, 0.029006, 3.045825], [2.025623, 8.045577, 3.958408], [9.080239, 7.019015, 13.311569], [1.086217, 5.011055, 12.401573], [1.088176, 8.040594, 11.378636], [9.012626, 6.021475, 10.391788], [7.434118, 4.012871, 9.422271], [1.087277, 7.022453, 8.393927], [9.065442, 4.999317, 7.446475], [9.110723, 8.052429, 6.43647], [0.845076, 6.032006, 5.221967]]}, "relaxed_by_dft_angstrom": {"symbols": ["W", "W", "W", "W", "W", "W", "W", "W", "W", "W", "W", "W", "W", "W", "W", "W", "W", "W", "W", "W", "W", "W", "W", "W", "W", "W", "W", "W", "W", "W", "W", "W", "W", "W", "W", "W", "W", "W", "W", "W", "W", "W", "W", "W", "W", "W", "W", "W", "W", "W", "W", "W", "W", "W", "W", "W", "W", "W", "W", "W", "W", "W", "W", "W", "W", "W", "W", "W", "W", "W", "W", "Sr", "W", "W", "W", "W", "W", "W", "W", "W", "W", "W", "W", "W", "W", "W", "W", "W", "W", "W", "W", "W", "W", "W", "W", "W", "W", "W", "W", "W", "W", "W", "W", "W", "W", "W", "W", "W"], "cell": [[9.5064, 0.0, 0.0], [0.0, 10.020625, 0.0], [0.0, 0.0, 18.675206]], "positions": [[2.374177, 4.049313, 14.537869], [3.579201, 2.006699, 15.764261], [3.655334, 5.009439, 16.679381], [2.067019, 3.023321, 17.69098], [0.484678, 1.010675, 0.034693], [3.64545, 4.024564, 1.013177], [2.064021, 2.014286, 2.024194], [2.06293, 5.038539, 3.045157], [3.589596, 3.023364, 3.967842], [1.169152, 2.006699, 13.311476], [2.67794, -0.000531, 12.398137], [2.681334, 3.023321, 11.384757], [1.101194, 1.008243, 10.366448], [9.021509, 9.032588, 9.398955], [2.684333, 2.014286, 8.376337], [1.096437, 0.019862, 7.354874], [1.158758, 3.023364, 6.432689], [2.374177, 0.994056, 5.200266], [3.956266, 9.051057, 14.535931], [5.164398, 7.016692, 15.762175], [5.236083, 0.000777, 16.6758], [3.64971, 8.039796, 17.69614], [2.06287, 6.019676, 0.027905], [5.233245, 9.032588, 1.001576], [3.645377, 7.020181, 2.005315], [3.651917, 0.019862, 3.045657], [5.133702, 8.051477, 3.96897], [2.746994, 7.016418, 13.310367], [4.257371, 5.009082, 12.399757], [4.264757, 8.040465, 11.378933], [2.685484, 6.019676, 10.372626], [1.102904, 4.024564, 9.387354], [4.261778, 7.024382, 8.39238], [2.685423, 5.038539, 7.355374], [2.740894, 8.045112, 6.438349], [3.883049, 6.009225, 5.176624], [5.541857, 4.03798, 14.533583], [6.749567, 2.003565, 15.764192], [6.825873, 5.011779, 16.666216], [5.233679, 3.022997, 17.695065], [3.647159, 1.008243, 0.034083], [6.811641, 4.010949, 0.981481], [5.23197, 1.983139, 2.00804], [5.192315, 5.004996, 2.964991], [6.752206, 2.950683, 3.92942], [4.33203, 2.005845, 13.307912], [5.84405, 0.001813, 12.401615], [5.852286, 3.024996, 11.381379], [4.263676, 1.010675, 10.365838], [2.681337, 9.034918, 9.389588], [5.848267, 1.985389, 8.393036], [4.257237, 0.027796, 7.355259], [4.356664, 3.054011, 6.425709], [5.526879, 0.974068, 5.194274], [7.127377, 9.049378, 14.537869], [8.336842, 7.021069, 15.760536], [8.410704, 0.001813, 16.674122], [6.81883, 8.039727, 17.691649], [5.233046, 6.021815, 0.011263], [8.404833, 9.034861, 0.994845], [6.810947, 7.021514, 1.996908], [6.821704, 0.009165, 3.041286], [8.420368, 8.110801, 3.912071], [5.917911, 7.021069, 13.315201], [7.42888, 5.011779, 12.409522], [7.435923, 8.039727, 11.384088], [5.857503, 6.027336, 10.399136], [4.27095, 4.026341, 9.391512], [7.443807, 7.021514, 8.403623], [5.834402, 5.010137, 7.502412], [5.834386, 8.110801, 6.48846], [7.127377, 5.812747, 5.200266], [8.712896, 4.03798, 14.542155], [0.416323, 2.005845, 15.767825], [0.490983, 5.009082, 16.67598], [8.402467, 3.024996, 17.694358], [6.817945, 1.000405, 0.026005], [0.477403, 4.026341, 1.009019], [8.406487, 1.985389, 2.007495], [8.420352, 5.010137, 2.898119], [0.39169, 3.054011, 3.974822], [7.505186, 2.003565, 13.311545], [9.01867, 0.000777, 12.399937], [9.021075, 3.022997, 11.380672], [7.436809, 1.000405, 10.374526], [5.84992, 9.034861, 9.405686], [9.022783, 1.983139, 8.392491], [7.433049, 0.009165, 7.359245], [7.502547, 2.950683, 6.471111], [8.727875, 0.974068, 5.206257], [0.792087, 9.051057, 14.539806], [2.00136, 7.016418, 15.76537], [2.070414, -0.000531, 16.6776], [0.483597, 8.040465, 17.696804], [8.397251, 6.027336, 0.001395], [2.067016, 9.034918, 1.010943], [0.486575, 7.024382, 2.008151], [0.491117, 0.027796, 3.045272], [2.007459, 8.045112, 3.962182], [9.090356, 7.016692, 13.313562], [1.09302, 5.009439, 12.396356], [1.098643, 8.039796, 11.379597], [9.021708, 6.021815, 10.389268], [7.443113, 4.010949, 9.41905], [1.102977, 7.020181, 8.395216], [9.062439, 5.004996, 7.435541], [9.121052, 8.051477, 6.431561], [0.865304, 6.009225, 5.223907]]}}, {"cell": "Σ5(310) tilt boundary with one Sr", "site": "in place of one W, 0.3 Å from site 1, with like sites only 2.57 Å apart, 13 neighbours at 2.50–3.39 Å and the next at 3.69", "energy_from_the_grain_eV": -1.818, "k_mesh": [4, 3, 2], "energy_eV": -1116033.1999527512, "stress_GPa": [[4.0479, 0.1575, -0.666], [0.1575, 2.0845, 0.9256], [-0.666, 0.9256, -1.6312]], "total_site_moment_bohr_magnetons": 0.0, "start_made_by": "relaxation in the learned potential PET-OMat", "start_angstrom": {"symbols": ["W", "W", "W", "W", "W", "W", "W", "W", "W", "W", "W", "W", "W", "W", "W", "W", "W", "W", "W", "W", "W", "W", "W", "W", "W", "W", "W", "W", "W", "W", "W", "W", "W", "W", "W", "W", "W", "W", "W", "W", "W", "W", "W", "W", "W", "W", "W", "W", "W", "W", "W", "W", "W", "W", "W", "W", "W", "W", "W", "W", "W", "W", "W", "W", "W", "W", "W", "W", "W", "W", "W", "W", "W", "W", "W", "W", "W", "W", "W", "W", "W", "W", "W", "W", "W", "W", "W", "W", "W", "W", "W", "Sr", "W", "W", "W", "W", "W", "W", "W", "W", "W", "W", "W", "W", "W", "W", "W", "W"], "cell": [[9.5064, 0.0, 0.0], [0.0, 10.020625, 0.0], [0.0, 0.0, 18.675206]], "positions": [[2.400727, 3.863332, 14.542137], [3.643611, 1.931859, 15.793756], [3.747822, 4.887067, 16.74879], [2.106083, 2.968662, 17.742977], [0.512621, 0.977749, 0.05657], [3.680935, 3.982398, 1.055044], [2.093676, 1.972708, 2.046537], [2.091833, 5.007483, 3.065323], [3.610692, 3.005302, 3.975083], [1.092358, 2.01789, 13.26831], [2.647831, 0.066952, 12.34074], [2.64952, 3.067703, 11.353394], [1.066915, 1.043792, 10.330667], [8.982696, 9.064186, 9.34968], [2.658303, 2.031628, 8.363134], [1.066738, 0.037121, 7.331873], [1.14363, 3.040013, 6.436815], [2.375692, 0.991474, 5.203955], [4.012037, 9.160567, 14.479255], [5.268794, 6.983649, 15.829501], [5.279492, -0.033901, 16.707696], [3.703382, 7.999778, 17.750327], [2.096261, 5.979968, 0.048652], [5.258742, 8.99695, 1.029546], [3.675259, 6.980734, 2.050807], [3.672162, -0.004735, 3.065712], [5.191356, 8.018918, 3.968001], [2.698758, 7.1596, 13.080568], [4.222597, 5.05002, 12.408129], [4.245675, 8.082859, 11.318529], [2.652753, 6.042225, 10.333078], [1.069967, 4.052917, 9.382706], [4.243306, 7.034831, 8.366064], [2.656211, 5.045215, 7.346157], [2.729153, 8.045206, 6.430121], [3.959867, 5.99926, 5.209543], [5.553212, 4.051046, 14.547728], [6.790277, 1.98591, 15.779383], [6.853104, 4.968514, 16.714773], [5.278104, 2.987109, 17.733337], [3.6784, 0.972126, 0.062208], [6.848072, 3.990703, 1.043974], [5.264241, 1.970676, 2.042221], [5.259848, 5.006703, 3.078341], [6.779639, 3.007441, 3.971234], [4.292541, 2.02336, 13.299073], [5.822657, 0.039407, 12.380946], [5.817646, 3.06393, 11.37097], [4.243343, 1.040814, 10.343155], [2.656601, 9.071326, 9.342137], [5.825169, 2.032319, 8.367274], [4.240278, 0.038513, 7.335134], [4.314091, 3.042031, 6.43715], [5.544798, 0.993457, 5.202792], [7.135777, 9.065237, 14.529956], [8.300025, 6.994773, 15.775774], [8.443274, -0.024057, 16.690783], [6.856114, 8.003806, 17.734739], [5.265751, 5.977223, 0.075537], [8.436602, 9.000793, 1.029686], [6.844911, 6.987349, 2.042795], [6.842429, -0.001494, 3.076424], [8.360364, 8.018148, 3.967462], [5.850378, 7.056152, 13.319675], [7.401004, 5.056262, 12.419441], [7.393328, 8.063512, 11.355118], [5.823082, 6.041325, 10.365359], [4.239423, 4.0523, 9.384477], [7.408107, 7.032204, 8.368062], [5.825592, 5.046879, 7.35347], [5.89725, 8.043867, 6.43054], [7.127133, 5.997392, 5.208424], [8.733278, 4.06175, 14.544551], [0.46664, 1.965733, 15.771929], [0.457094, 4.897487, 16.794414], [8.438649, 2.990483, 17.732327], [6.850329, 0.959464, 0.061472], [0.509624, 3.98233, 1.061543], [8.430619, 1.972027, 2.040867], [8.429675, 5.006706, 3.077298], [0.440205, 3.003852, 3.976179], [7.46657, 2.042685, 13.299967], [8.969862, 0.038954, 12.337462], [8.978552, 3.067417, 11.356201], [7.401829, 1.041003, 10.342168], [5.833435, 9.066931, 9.35568], [8.991574, 2.030755, 8.363251], [7.405707, 0.036771, 7.339087], [7.48087, 3.039582, 6.434952], [8.711706, 0.989557, 5.202037], [0.768062, 9.313715, 14.453048], [1.982732, 6.814599, 15.503144], [2.1034, -0.047864, 16.715285], [0.488233, 8.005238, 17.748721], [8.426499, 5.981808, 0.076842], [2.094212, 8.997102, 1.038993], [0.508532, 6.981969, 2.051026], [0.505945, -0.004033, 3.064477], [2.021632, 8.015073, 3.971982], [9.046792, 7.09611, 13.28868], [1.06663, 5.041618, 12.416551], [1.046277, 8.084901, 11.303869], [8.987565, 6.043519, 10.358578], [7.405952, 4.051801, 9.385229], [1.069674, 7.033034, 8.361973], [8.991868, 5.045265, 7.351626], [9.063991, 8.042375, 6.428585], [0.78965, 5.994329, 5.209278]]}, "relaxed_by_dft_angstrom": {"symbols": ["W", "W", "W", "W", "W", "W", "W", "W", "W", "W", "W", "W", "W", "W", "W", "W", "W", "W", "W", "W", "W", "W", "W", "W", "W", "W", "W", "W", "W", "W", "W", "W", "W", "W", "W", "W", "W", "W", "W", "W", "W", "W", "W", "W", "W", "W", "W", "W", "W", "W", "W", "W", "W", "W", "W", "W", "W", "W", "W", "W", "W", "W", "W", "W", "W", "W", "W", "W", "W", "W", "W", "W", "W", "W", "W", "W", "W", "W", "W", "W", "W", "W", "W", "W", "W", "W", "W", "W", "W", "W", "W", "Sr", "W", "W", "W", "W", "W", "W", "W", "W", "W", "W", "W", "W", "W", "W", "W", "W"], "cell": [[9.5064, 0.0, 0.0], [0.0, 10.020625, 0.0], [0.0, 0.0, 18.675206]], "positions": [[2.404947, 3.873962, 14.541257], [3.638406, 1.904179, 15.787788], [3.770704, 4.877601, 16.753584], [2.111236, 2.964842, 17.737031], [0.521693, 0.970103, 0.056458], [3.687225, 3.97885, 1.055112], [2.09789, 1.967203, 2.04736], [2.095473, 5.000648, 3.068103], [3.611473, 2.998257, 3.975006], [1.087023, 2.025778, 13.259888], [2.635232, 0.080427, 12.335704], [2.639878, 3.079249, 11.34976], [1.059169, 1.048523, 10.325471], [8.972634, 9.069402, 9.346651], [2.652042, 2.036501, 8.360143], [1.061535, 0.040684, 7.331495], [1.140026, 3.043721, 6.436998], [2.368534, 0.992454, 5.206052], [4.056828, 9.210172, 14.461595], [5.304071, 6.970345, 15.847831], [5.288264, -0.047173, 16.725767], [3.715057, 7.990725, 17.761253], [2.108665, 5.973488, 0.047392], [5.266747, 8.992915, 1.040165], [3.678023, 6.971177, 2.05533], [3.673725, -0.01028, 3.071472], [5.190315, 8.011317, 3.970556], [2.641878, 7.164884, 13.081063], [4.204101, 5.066345, 12.432093], [4.229815, 8.089551, 11.32467], [2.641017, 6.04852, 10.337687], [1.061054, 4.058236, 9.38231], [4.237568, 7.041065, 8.367432], [2.646624, 5.050713, 7.34762], [2.731726, 8.04604, 6.430782], [3.953194, 5.997666, 5.207383], [5.555841, 4.031246, 14.546647], [6.795517, 1.966618, 15.782192], [6.875074, 4.961864, 16.706155], [5.282287, 2.977856, 17.732233], [3.684576, 0.965867, 0.067861], [6.858142, 3.986576, 1.040097], [5.269598, 1.966762, 2.042737], [5.26555, 4.999798, 3.082336], [6.785634, 3.002212, 3.964569], [4.270687, 2.031931, 13.286969], [5.814541, 0.050811, 12.382241], [5.808619, 3.074125, 11.372669], [4.233254, 1.048588, 10.339895], [2.646896, 9.075559, 9.34613], [5.818683, 2.038095, 8.366012], [4.235973, 0.043415, 7.335435], [4.309395, 3.047073, 6.439262], [5.535672, 1.003118, 5.202581], [7.14757, 9.07332, 14.519249], [8.329707, 6.988485, 15.778603], [8.450928, -0.034173, 16.698261], [6.870211, 7.996845, 17.737426], [5.280645, 5.971971, 0.082605], [8.444249, 8.998115, 1.035338], [6.851035, 6.97957, 2.043078], [6.846215, -0.009596, 3.086706], [8.365747, 8.009782, 3.965723], [5.831024, 7.069506, 13.3244], [7.385811, 5.062973, 12.4212], [7.378837, 8.069317, 11.349064], [5.809367, 6.045751, 10.367594], [4.230605, 4.061945, 9.38789], [7.401051, 7.037245, 8.365126], [5.815882, 5.052581, 7.354074], [5.898728, 8.048663, 6.427222], [7.119471, 5.993114, 5.206786], [8.742449, 4.056601, 14.539593], [0.474517, 1.955768, 15.775489], [0.486227, 4.894125, 16.778602], [8.445822, 2.981687, 17.727931], [6.860993, 0.951337, 0.068901], [0.521081, 3.980072, 1.059011], [8.43595, 1.967965, 2.042415], [8.433238, 5.000536, 3.078066], [0.444887, 2.997681, 3.974767], [7.456406, 2.043542, 13.299545], [8.958267, 0.051577, 12.32846], [8.971179, 3.075223, 11.354935], [7.391353, 1.048075, 10.340164], [5.821776, 9.071134, 9.359634], [8.98437, 2.036575, 8.359989], [7.399775, 0.041932, 7.341572], [7.476457, 3.041465, 6.433328], [8.705656, 0.989181, 5.202514], [0.776767, 9.308189, 14.426681], [2.056838, 6.81608, 15.490639], [2.110861, -0.062368, 16.726349], [0.503713, 7.99316, 17.748907], [8.439477, 5.975026, 0.075715], [2.100162, 8.989087, 1.044358], [0.516068, 6.975019, 2.052652], [0.508122, -0.008598, 3.067584], [2.022641, 8.009277, 3.977912], [9.007733, 7.112627, 13.275485], [1.045335, 5.048063, 12.415923], [1.034774, 8.092779, 11.301892], [8.974025, 6.048706, 10.357084], [7.397404, 4.058977, 9.386993], [1.06273, 7.036169, 8.36208], [8.982308, 5.051933, 7.349366], [9.065873, 8.046556, 6.422697], [0.781832, 5.992302, 5.208143]]}}, {"cell": "clean Σ5(210) tilt boundary", "k_mesh": [4, 5, 2], "energy_eV": -873348.3189772194, "stress_GPa": [[3.3706, -0.0, -0.0], [-0.0, 5.5311, -0.2072], [-0.0, -0.2072, -0.4242]], "total_site_moment_bohr_magnetons": 0.0, "start_made_by": "relaxation in the learned potential PET-OMat", "start_angstrom": {"symbols": ["W", "W", "W", "W", "W", "W", "W", "W", "W", "W", "W", "W", "W", "W", "W", "W", "W", "W", "W", "W", "W", "W", "W", "W", "W", "W", "W", "W", "W", "W", "W", "W", "W", "W", "W", "W", "W", "W", "W", "W", "W", "W", "W", "W", "W", "W", "W", "W", "W", "W", "W", "W", "W", "W", "W", "W", "W", "W", "W", "W", "W", "W", "W", "W", "W", "W", "W", "W", "W", "W", "W", "W", "W", "W", "W", "W", "W", "W", "W", "W", "W", "W", "W", "W"], "cell": [[9.5064, 0.0, 0.0], [0.0, 7.085652, -0.0], [0.0, 3.306638, 20.520443]], "positions": [[3.970209, 3.600212, 15.519647], [0.779628, 8.123897, 16.835357], [2.358479, 5.814654, 17.08991], [0.761426, 3.705088, 18.057112], [2.355851, 8.637612, 18.879548], [0.770476, 6.485884, 19.421484], [2.352271, 4.395196, 20.117152], [0.767871, 5.997324, 0.43363], [2.354876, 3.906635, 1.129298], [0.771451, 1.754907, 1.671234], [2.345826, 6.687431, 2.49367], [0.774079, 4.577866, 3.460872], [2.364028, 2.268622, 3.715425], [8.723409, 6.792307, 5.031135], [2.373225, 8.440734, 14.781387], [0.788469, 6.260238, 14.281491], [2.377151, 4.167662, 13.43645], [0.790632, 9.103131, 12.713477], [2.374877, 6.957608, 12.073892], [0.790309, 4.85036, 11.343354], [2.374733, 2.725587, 10.60598], [0.790333, 7.666932, 9.944802], [2.374709, 5.542159, 9.207428], [0.790477, 3.434911, 8.47689], [2.375032, 1.289388, 7.837305], [0.792751, 6.224857, 7.114332], [2.372869, 4.132281, 6.269291], [0.788825, 1.951785, 5.769395], [7.139009, 3.600212, 15.519647], [3.948428, 8.123897, 16.835357], [5.527279, 5.814654, 17.08991], [3.930226, 3.705088, 18.057112], [5.524651, 8.637612, 18.879548], [3.939276, 6.485884, 19.421484], [5.521071, 4.395196, 20.117152], [3.936671, 5.997324, 0.43363], [5.523676, 3.906635, 1.129298], [3.940251, 1.754907, 1.671234], [5.514626, 6.687431, 2.49367], [3.942879, 4.577866, 3.460872], [5.532828, 2.268622, 3.715425], [2.385809, 6.792307, 5.031135], [5.542025, 8.440734, 14.781387], [3.957269, 6.260238, 14.281491], [5.545951, 4.167662, 13.43645], [3.959432, 9.103131, 12.713477], [5.543677, 6.957608, 12.073892], [3.959109, 4.85036, 11.343354], [5.543533, 2.725587, 10.60598], [3.959133, 7.666932, 9.944802], [5.543509, 5.542159, 9.207428], [3.959277, 3.434911, 8.47689], [5.543832, 1.289388, 7.837305], [3.961551, 6.224857, 7.114332], [5.541669, 4.132281, 6.269291], [3.957625, 1.951785, 5.769395], [0.801409, 3.600212, 15.519647], [7.117228, 8.123897, 16.835357], [8.696079, 5.814654, 17.08991], [7.099026, 3.705088, 18.057112], [8.693451, 8.637612, 18.879548], [7.108076, 6.485884, 19.421484], [8.689871, 4.395196, 20.117152], [7.105471, 5.997324, 0.43363], [8.692476, 3.906635, 1.129298], [7.109051, 1.754907, 1.671234], [8.683426, 6.687431, 2.49367], [7.111679, 4.577866, 3.460872], [8.701628, 2.268622, 3.715425], [5.554609, 6.792307, 5.031135], [8.710825, 8.440734, 14.781387], [7.126069, 6.260238, 14.281491], [8.714751, 4.167662, 13.43645], [7.128232, 9.103131, 12.713477], [8.712477, 6.957608, 12.073892], [7.127909, 4.85036, 11.343354], [8.712333, 2.725587, 10.60598], [7.127933, 7.666932, 9.944802], [8.712309, 5.542159, 9.207428], [7.128077, 3.434911, 8.47689], [8.712632, 1.289388, 7.837305], [7.130351, 6.224857, 7.114332], [8.710469, 4.132281, 6.269291], [7.126425, 1.951785, 5.769395]]}, "relaxed_by_dft_angstrom": {"symbols": ["W", "W", "W", "W", "W", "W", "W", "W", "W", "W", "W", "W", "W", "W", "W", "W", "W", "W", "W", "W", "W", "W", "W", "W", "W", "W", "W", "W", "W", "W", "W", "W", "W", "W", "W", "W", "W", "W", "W", "W", "W", "W", "W", "W", "W", "W", "W", "W", "W", "W", "W", "W", "W", "W", "W", "W", "W", "W", "W", "W", "W", "W", "W", "W", "W", "W", "W", "W", "W", "W", "W", "W", "W", "W", "W", "W", "W", "W", "W", "W", "W", "W", "W", "W"], "cell": [[9.5064, 0.0, 0.0], [0.0, 7.085652, 0.0], [0.0, 3.306638, 20.520443]], "positions": [[3.996915, 3.588903, 15.539296], [0.775267, 8.171619, 16.817255], [2.34788, 5.810677, 17.122332], [0.736823, 3.701571, 18.064305], [2.341086, 8.6205, 18.886133], [0.757346, 6.487982, 19.422564], [2.335511, 4.38627, 20.125752], [0.751111, 6.006249, 0.42503], [2.341746, 3.904537, 1.128218], [0.756686, 1.772019, 1.664649], [2.321223, 6.690948, 2.486477], [0.76348, 4.581842, 3.42845], [2.359667, 2.2209, 3.733527], [8.750115, 6.803617, 5.011486], [2.380183, 8.383916, 14.762069], [0.794782, 6.221426, 14.262288], [2.389247, 4.145923, 13.441897], [0.799712, 9.100869, 12.711982], [2.382005, 6.95183, 12.055969], [0.797826, 4.84338, 11.342468], [2.383155, 2.723658, 10.603787], [0.798755, 7.668861, 9.946995], [2.382226, 5.549139, 9.208314], [0.797605, 3.440689, 8.494813], [2.384112, 1.29165, 7.8388], [0.804847, 6.246596, 7.108885], [2.379182, 4.171093, 6.288494], [0.795783, 2.008603, 5.788713], [7.165715, 3.588903, 15.539296], [3.944067, 8.171619, 16.817255], [5.51668, 5.810677, 17.122332], [3.905623, 3.701571, 18.064305], [5.509886, 8.6205, 18.886133], [3.926146, 6.487982, 19.422564], [5.504311, 4.38627, 20.125752], [3.919911, 6.006249, 0.42503], [5.510546, 3.904537, 1.128218], [3.925486, 1.772019, 1.664649], [5.490023, 6.690948, 2.486477], [3.93228, 4.581842, 3.42845], [5.528467, 2.2209, 3.733527], [2.412515, 6.803617, 5.011486], [5.548983, 8.383916, 14.762069], [3.963582, 6.221426, 14.262288], [5.558047, 4.145923, 13.441897], [3.968512, 9.100869, 12.711982], [5.550805, 6.95183, 12.055969], [3.966626, 4.84338, 11.342468], [5.551955, 2.723658, 10.603787], [3.967555, 7.668861, 9.946995], [5.551026, 5.549139, 9.208314], [3.966405, 3.440689, 8.494813], [5.552912, 1.29165, 7.8388], [3.973647, 6.246596, 7.108885], [5.547982, 4.171093, 6.288494], [3.964583, 2.008603, 5.788713], [0.828115, 3.588903, 15.539296], [7.112867, 8.171619, 16.817255], [8.68548, 5.810677, 17.122332], [7.074423, 3.701571, 18.064305], [8.678686, 8.6205, 18.886133], [7.094946, 6.487982, 19.422564], [8.673111, 4.38627, 20.125752], [7.088711, 6.006249, 0.42503], [8.679346, 3.904537, 1.128218], [7.094286, 1.772019, 1.664649], [8.658823, 6.690948, 2.486477], [7.10108, 4.581842, 3.42845], [8.697267, 2.2209, 3.733527], [5.581315, 6.803617, 5.011486], [8.717783, 8.383916, 14.762069], [7.132382, 6.221426, 14.262288], [8.726847, 4.145923, 13.441897], [7.137312, 9.100869, 12.711982], [8.719605, 6.95183, 12.055969], [7.135426, 4.84338, 11.342468], [8.720755, 2.723658, 10.603787], [7.136355, 7.668861, 9.946995], [8.719826, 5.549139, 9.208314], [7.135205, 3.440689, 8.494813], [8.721712, 1.29165, 7.8388], [7.142447, 6.246596, 7.108885], [8.716782, 4.171093, 6.288494], [7.133383, 2.008603, 5.788713]]}}, {"cell": "Σ5(210) tilt boundary with one Sr", "site": "in place of one W, 0.3 Å from site 1, 1 neighbour at 2.57 Å and the next at 2.96", "energy_from_the_grain_eV": -3.388, "k_mesh": [4, 5, 2], "energy_eV": -866503.3201156342, "stress_GPa": [[1.7938, 0.0085, -0.2495], [0.0085, 2.7337, -1.0016], [-0.2495, -1.0016, -3.9108]], "total_site_moment_bohr_magnetons": 0.0, "start_made_by": "relaxation in the learned potential PET-OMat", "start_angstrom": {"symbols": ["W", "W", "W", "W", "W", "W", "W", "W", "W", "W", "W", "W", "W", "W", "W", "W", "W", "W", "W", "W", "W", "W", "W", "W", "W", "W", "W", "W", "Sr", "W", "W", "W", "W", "W", "W", "W", "W", "W", "W", "W", "W", "W", "W", "W", "W", "W", "W", "W", "W", "W", "W", "W", "W", "W", "W", "W", "W", "W", "W", "W", "W", "W", "W", "W", "W", "W", "W", "W", "W", "W", "W", "W", "W", "W", "W", "W", "W", "W", "W", "W", "W", "W", "W", "W"], "cell": [[9.5064, 0.0, 0.0], [0.0, 7.085652, 0.0], [0.0, 3.306638, 20.520443]], "positions": [[3.781195, 3.592616, 15.513102], [0.759074, 8.24728, 16.811814], [2.358793, 5.847816, 17.145903], [0.727418, 3.769582, 18.07709], [2.354618, 8.699899, 18.884942], [0.779087, 6.573789, 19.461811], [2.352607, 4.461092, 20.148378], [0.770621, 6.078399, 0.437633], [2.356251, 3.983896, 1.159969], [0.78527, 1.847542, 1.704381], [2.344733, 6.762555, 2.489099], [0.778056, 4.657333, 3.467851], [2.365047, 2.287428, 3.754659], [8.727575, 6.826278, 5.015866], [2.376404, 8.282104, 14.732206], [0.77164, 6.149191, 14.260763], [2.381548, 4.067964, 13.338898], [0.796913, 9.029532, 12.679781], [2.376569, 6.883474, 12.028023], [0.786013, 4.784842, 11.3082], [2.377865, 2.657856, 10.567858], [0.796382, 7.609057, 9.912476], [2.376956, 5.49898, 9.170868], [0.793248, 3.393704, 8.478394], [2.378526, 1.244825, 7.820836], [0.798434, 6.198869, 7.07484], [2.375751, 4.142831, 6.287754], [0.793518, 1.979971, 5.787719], [7.149385, 3.597669, 15.786717], [3.97102, 8.24728, 16.811814], [5.463874, 5.897475, 17.318055], [3.962048, 3.769582, 18.07709], [5.534884, 8.689072, 18.899844], [3.933414, 6.573789, 19.461811], [5.50912, 4.460528, 20.210882], [3.934592, 6.078399, 0.437633], [5.516998, 3.981982, 1.17959], [3.923965, 1.847542, 1.704381], [5.498573, 6.76383, 2.501738], [3.93953, 4.657333, 3.467851], [5.523633, 2.288277, 3.760032], [2.396185, 6.826423, 5.006798], [5.519739, 8.263649, 14.711361], [3.979862, 6.149191, 14.260763], [5.523615, 4.084961, 13.365076], [3.960138, 9.029532, 12.679781], [5.545539, 6.89766, 11.99261], [3.967899, 4.784842, 11.3082], [5.546649, 2.661743, 10.567331], [3.959347, 7.609057, 9.912476], [5.546355, 5.497151, 9.17519], [3.95989, 3.393704, 8.478394], [5.546065, 1.246239, 7.818275], [3.964661, 6.198869, 7.07484], [5.543538, 4.14377, 6.287812], [3.959289, 1.979971, 5.787719], [1.011175, 3.592616, 15.513102], [7.118247, 7.930932, 16.817579], [8.760111, 5.897475, 17.318055], [7.097933, 3.788789, 18.358616], [8.680752, 8.689072, 18.899844], [7.109451, 6.587322, 19.548418], [8.702494, 4.460528, 20.210882], [7.105807, 6.069598, 0.488488], [8.701904, 3.981982, 1.17959], [7.107818, 1.841503, 1.734893], [8.697292, 6.76383, 2.501738], [7.111993, 4.647126, 3.503417], [8.712861, 2.288277, 3.760032], [5.571194, 6.826278, 5.015866], [8.739468, 8.263649, 14.711361], [7.128951, 6.184598, 14.073959], [8.745881, 4.084961, 13.365076], [7.131726, 9.059147, 12.683944], [8.713999, 6.89766, 11.99261], [7.130156, 4.776972, 11.279578], [8.715481, 2.661743, 10.567331], [7.131065, 7.618249, 9.912506], [8.713956, 5.497151, 9.17519], [7.129769, 3.389987, 8.470109], [8.717387, 1.246239, 7.818275], [7.134748, 6.200849, 7.080161], [8.714364, 4.14377, 6.287812], [7.129604, 1.982942, 5.781104]]}, "relaxed_by_dft_angstrom": {"symbols": ["W", "W", "W", "W", "W", "W", "W", "W", "W", "W", "W", "W", "W", "W", "W", "W", "W", "W", "W", "W", "W", "W", "W", "W", "W", "W", "W", "W", "Sr", "W", "W", "W", "W", "W", "W", "W", "W", "W", "W", "W", "W", "W", "W", "W", "W", "W", "W", "W", "W", "W", "W", "W", "W", "W", "W", "W", "W", "W", "W", "W", "W", "W", "W", "W", "W", "W", "W", "W", "W", "W", "W", "W", "W", "W", "W", "W", "W", "W", "W", "W", "W", "W", "W", "W"], "cell": [[9.5064, 0.0, 0.0], [0.0, 7.085652, 0.0], [0.0, 3.306638, 20.520443]], "positions": [[3.788954, 3.565464, 15.496343], [0.752849, 8.197803, 16.810658], [2.354104, 5.829647, 17.150255], [0.728021, 3.759523, 18.083762], [2.348651, 8.705637, 18.878042], [0.768039, 6.56919, 19.463441], [2.343506, 4.457759, 20.154782], [0.758231, 6.070014, 0.436163], [2.345895, 3.981189, 1.153326], [0.774847, 1.836026, 1.699933], [2.318565, 6.7467, 2.5046], [0.771064, 4.635543, 3.454412], [2.364922, 2.2713, 3.748549], [8.776496, 6.831735, 5.016485], [2.374388, 8.304676, 14.734986], [0.777023, 6.15194, 14.261808], [2.379822, 4.081475, 13.327628], [0.802964, 9.039333, 12.680389], [2.380707, 6.905491, 12.025905], [0.789103, 4.79827, 11.31502], [2.383193, 2.669398, 10.565456], [0.802272, 7.622656, 9.913855], [2.383783, 5.513774, 9.172621], [0.799927, 3.410023, 8.47848], [2.388435, 1.258137, 7.825489], [0.812706, 6.213396, 7.087854], [2.384854, 4.148801, 6.285315], [0.80479, 1.989667, 5.794513], [7.145678, 3.578767, 15.8051], [3.96993, 8.20624, 16.80818], [5.444475, 5.890292, 17.301051], [3.957694, 3.759214, 18.070282], [5.536495, 8.693114, 18.889394], [3.92728, 6.568969, 19.457604], [5.499668, 4.464093, 20.205891], [3.921001, 6.071019, 0.43316], [5.506909, 3.976231, 1.174402], [3.913317, 1.838218, 1.697714], [5.471597, 6.750403, 2.505903], [3.934102, 4.636801, 3.454936], [5.519333, 2.26757, 3.756116], [2.419082, 6.822922, 5.019653], [5.521393, 8.291232, 14.718027], [3.974169, 6.155657, 14.257742], [5.529846, 4.092378, 13.357393], [3.956561, 9.0398, 12.678474], [5.55125, 6.912345, 12.001017], [3.974993, 4.798274, 11.314369], [5.553528, 2.673554, 10.566723], [3.966167, 7.622398, 9.912218], [5.554899, 5.511805, 9.176624], [3.969739, 3.409886, 8.477345], [5.556063, 1.260593, 7.819381], [3.979694, 6.212613, 7.083045], [5.553386, 4.15054, 6.28235], [3.968068, 1.986396, 5.793966], [0.998289, 3.566317, 15.51414], [7.110055, 7.836315, 16.812303], [8.768474, 5.89574, 17.31002], [7.096494, 3.77442, 18.369643], [8.66644, 8.692798, 18.887822], [7.100994, 6.578814, 19.553638], [8.69433, 4.46208, 20.208514], [7.092814, 6.065907, 0.491524], [8.690948, 3.974946, 1.174766], [7.096815, 1.831823, 1.736254], [8.662281, 6.74582, 2.51148], [7.106127, 4.628006, 3.512389], [8.71464, 2.266459, 3.755745], [5.589142, 6.832473, 5.013479], [8.732837, 8.287469, 14.718405], [7.131295, 6.201978, 14.092295], [8.740417, 4.091079, 13.359464], [7.133269, 9.067435, 12.688694], [8.716773, 6.911501, 12.001359], [7.13544, 4.793711, 11.278954], [8.719502, 2.673506, 10.56754], [7.13736, 7.630656, 9.90992], [8.718956, 5.511993, 9.177147], [7.137975, 3.405065, 8.46658], [8.727493, 1.261225, 7.819779], [7.149032, 6.215267, 7.078921], [8.722812, 4.151809, 6.281846], [7.140079, 1.990966, 5.783967]]}}, {"cell": "Σ5(210) tilt boundary with one Sr", "site": "in place of one W, 0.3 Å from site 4, 1 neighbour at 2.56 Å and the next at 2.97", "energy_from_the_grain_eV": -3.188, "k_mesh": [4, 5, 2], "energy_eV": -866503.1251967992, "stress_GPa": [[1.6407, -0.0201, -0.3892], [-0.0201, 2.2834, 1.5881], [-0.3892, 1.5881, -3.8538]], "total_site_moment_bohr_magnetons": 0.0, "start_made_by": "relaxation in the learned potential PET-OMat", "start_angstrom": {"symbols": ["W", "W", "W", "Sr", "W", "W", "W", "W", "W", "W", "W", "W", "W", "W", "W", "W", "W", "W", "W", "W", "W", "W", "W", "W", "W", "W", "W", "W", "W", "W", "W", "W", "W", "W", "W", "W", "W", "W", "W", "W", "W", "W", "W", "W", "W", "W", "W", "W", "W", "W", "W", "W", "W", "W", "W", "W", "W", "W", "W", "W", "W", "W", "W", "W", "W", "W", "W", "W", "W", "W", "W", "W", "W", "W", "W", "W", "W", "W", "W", "W", "W", "W", "W", "W"], "cell": [[9.5064, 0.0, 0.0], [0.0, 7.085652, 0.0], [0.0, 3.306638, 20.520443]], "positions": [[3.966901, 3.615153, 15.585116], [0.780647, 7.78067, 16.861352], [2.480615, 5.739889, 16.387001], [0.760333, 3.659462, 17.874596], [2.382907, 8.455852, 18.964519], [0.771851, 6.403362, 19.592496], [2.369358, 4.277126, 20.24609], [0.768207, 5.910375, 0.479162], [2.358782, 3.816895, 1.213892], [0.770218, 1.671141, 1.757037], [2.349313, 6.610888, 2.542665], [0.774393, 4.526486, 3.484044], [2.368198, 2.168872, 3.782458], [8.735766, 6.805054, 5.045916], [2.363009, 8.480969, 14.785845], [0.791351, 6.354558, 14.1405], [2.398204, 4.254814, 13.425098], [0.794126, 9.194453, 12.690814], [2.382511, 7.060842, 12.030426], [0.792556, 4.936159, 11.320899], [2.380599, 2.815095, 10.606172], [0.793465, 7.756176, 9.937766], [2.379167, 5.623229, 9.213687], [0.792169, 3.511345, 8.497816], [2.379022, 1.353853, 7.857942], [0.797148, 6.300669, 7.132776], [2.376873, 4.211312, 6.293481], [0.792004, 2.042689, 5.827243], [7.163068, 3.615153, 15.585116], [3.932816, 8.14065, 16.839675], [5.527593, 5.720172, 17.241997], [4.018723, 3.593796, 18.167347], [5.523418, 8.489678, 18.932982], [3.920287, 6.374218, 19.444036], [5.521407, 4.281974, 20.213585], [3.943694, 5.89516, 0.480485], [5.525051, 3.810502, 1.168276], [3.93747, 1.68757, 1.714409], [5.513533, 6.615291, 2.528979], [3.945061, 4.522437, 3.488056], [5.533847, 2.181496, 3.782361], [2.394204, 6.805054, 5.045916], [5.545204, 8.486747, 14.784586], [3.975546, 6.339834, 14.210983], [5.550348, 4.250806, 13.458911], [3.962697, 9.201153, 12.718236], [5.545369, 7.062142, 12.032375], [3.970843, 4.93622, 11.332089], [5.546665, 2.815471, 10.609812], [3.965007, 7.757339, 9.946527], [5.545756, 5.621078, 9.216291], [3.961583, 3.510913, 8.498415], [5.547326, 1.353323, 7.858587], [3.966817, 6.302243, 7.129865], [5.544551, 4.213778, 6.29479], [3.963949, 2.041688, 5.824524], [0.811785, 3.609992, 15.307278], [7.134878, 8.14065, 16.839675], [8.574571, 5.739889, 16.387001], [7.008342, 3.593796, 18.167347], [8.663929, 8.455852, 18.964519], [7.129814, 6.374218, 19.444036], [8.673456, 4.277126, 20.24609], [7.09912, 5.89516, 0.480485], [8.69132, 3.816895, 1.213892], [7.109365, 1.68757, 1.714409], [8.677753, 6.610888, 2.542665], [7.110125, 4.522437, 3.488056], [8.699496, 2.168872, 3.782458], [5.564985, 6.805329, 5.037549], [8.727398, 8.480969, 14.785845], [7.113556, 6.339834, 14.210983], [8.702492, 4.254814, 13.425098], [7.131955, 9.201153, 12.718236], [8.708226, 7.060842, 12.030426], [7.120668, 4.93622, 11.332089], [8.71273, 2.815095, 10.606172], [7.128323, 7.757339, 9.946527], [8.712345, 5.623229, 9.213687], [7.129154, 3.510913, 8.498415], [8.71563, 1.353853, 7.857942], [7.133878, 6.302243, 7.129865], [8.712228, 4.211312, 6.293481], [7.126459, 2.041688, 5.824524]]}, "relaxed_by_dft_angstrom": {"symbols": ["W", "W", "W", "Sr", "W", "W", "W", "W", "W", "W", "W", "W", "W", "W", "W", "W", "W", "W", "W", "W", "W", "W", "W", "W", "W", "W", "W", "W", "W", "W", "W", "W", "W", "W", "W", "W", "W", "W", "W", "W", "W", "W", "W", "W", "W", "W", "W", "W", "W", "W", "W", "W", "W", "W", "W", "W", "W", "W", "W", "W", "W", "W", "W", "W", "W", "W", "W", "W", "W", "W", "W", "W", "W", "W", "W", "W", "W", "W", "W", "W", "W", "W", "W", "W"], "cell": [[9.5064, 0.0, 0.0], [0.0, 7.085652, 0.0], [0.0, 3.306638, 20.520443]], "positions": [[3.940262, 3.61922, 15.558711], [0.781729, 7.663113, 16.910307], [2.508937, 5.732701, 16.344373], [0.755588, 3.577627, 17.822299], [2.375558, 8.415962, 18.966731], [0.760375, 6.354846, 19.585796], [2.357838, 4.250259, 20.231814], [0.751002, 5.888036, 0.480459], [2.339902, 3.784724, 1.216758], [0.754038, 1.637129, 1.760306], [2.308909, 6.584403, 2.540596], [0.763634, 4.4964, 3.481855], [2.364819, 2.156799, 3.78624], [8.771318, 6.80825, 5.039173], [2.350767, 8.53933, 14.810616], [0.791769, 6.410239, 14.145452], [2.392954, 4.288928, 13.406932], [0.795637, 9.216423, 12.684359], [2.38484, 7.086178, 12.040966], [0.79971, 4.962917, 11.312635], [2.387404, 2.835849, 10.606105], [0.802239, 7.775982, 9.93385], [2.390015, 5.645016, 9.209396], [0.802268, 3.530581, 8.494657], [2.391452, 1.371894, 7.858367], [0.819813, 6.318639, 7.127209], [2.388484, 4.222683, 6.291486], [0.803458, 2.058409, 5.825756], [7.158762, 3.62274, 15.551198], [3.935986, 8.104292, 16.865417], [5.523275, 5.686181, 17.259246], [4.022218, 3.553271, 18.167309], [5.51611, 8.472818, 18.945946], [3.917413, 6.344522, 19.46519], [5.509125, 4.256645, 20.222017], [3.925666, 5.869432, 0.491063], [5.509698, 3.792921, 1.178699], [3.921067, 1.656388, 1.720676], [5.472383, 6.588292, 2.541434], [3.932852, 4.492681, 3.494632], [5.528414, 2.175154, 3.789341], [2.450008, 6.805616, 5.040227], [5.542969, 8.544769, 14.800805], [3.970508, 6.392877, 14.220909], [5.547672, 4.291226, 13.451398], [3.963463, 9.219541, 12.722387], [5.55034, 7.090923, 12.040721], [3.979452, 4.963661, 11.331087], [5.553469, 2.83884, 10.611995], [3.973534, 7.779018, 9.946871], [5.554916, 5.641316, 9.208752], [3.972984, 3.529707, 8.492286], [5.560754, 1.371216, 7.861212], [3.988881, 6.320657, 7.134468], [5.553399, 4.226364, 6.291104], [3.976201, 2.053424, 5.820423], [0.79548, 3.619626, 15.26162], [7.125813, 8.100487, 16.865314], [8.559013, 5.741278, 16.348333], [6.996614, 3.549794, 18.156892], [8.658929, 8.412313, 18.966968], [7.113821, 6.341561, 19.464199], [8.659333, 4.248533, 20.230369], [7.082623, 5.869472, 0.489939], [8.677493, 3.783961, 1.21697], [7.092212, 1.65427, 1.720746], [8.643208, 6.585497, 2.53983], [7.101359, 4.495371, 3.492326], [8.693522, 2.159889, 3.786559], [5.625445, 6.807405, 5.033297], [8.7364, 8.539745, 14.812974], [7.119185, 6.393646, 14.219557], [8.70327, 4.289988, 13.406532], [7.13402, 9.219825, 12.72255], [8.716704, 7.086711, 12.0407], [7.124749, 4.964098, 11.331093], [8.719727, 2.83639, 10.606388], [7.13664, 7.779436, 9.94745], [8.720096, 5.645423, 9.209272], [7.137638, 3.530594, 8.49317], [8.729104, 1.372929, 7.859156], [7.157771, 6.322102, 7.137982], [8.720312, 4.224984, 6.292739], [7.138787, 2.059099, 5.821829]]}}, {"cell": "Σ5(210) tilt boundary with one Sr", "site": "in place of one W, 0.5 Å from site 7, 15 neighbours at 2.82–3.72 Å and the next at 4.05", "energy_from_the_grain_eV": -2.721, "k_mesh": [4, 5, 2], "energy_eV": -866502.70134795, "stress_GPa": [[1.985, -0.2656, -0.158], [-0.2656, 2.513, -0.9076], [-0.158, -0.9076, -3.208]], "total_site_moment_bohr_magnetons": 0.0, "start_made_by": "relaxation in the learned potential PET-OMat", "start_angstrom": {"symbols": ["W", "W", "W", "W", "W", "W", "W", "W", "W", "W", "W", "W", "W", "W", "W", "W", "W", "W", "W", "W", "W", "W", "W", "W", "W", "W", "Sr", "W", "W", "W", "W", "W", "W", "W", "W", "W", "W", "W", "W", "W", "W", "W", "W", "W", "W", "W", "W", "W", "W", "W", "W", "W", "W", "W", "W", "W", "W", "W", "W", "W", "W", "W", "W", "W", "W", "W", "W", "W", "W", "W", "W", "W", "W", "W", "W", "W", "W", "W", "W", "W", "W", "W", "W", "W"], "cell": [[9.5064, 0.0, 0.0], [0.0, 7.085652, 0.0], [0.0, 3.306638, 20.520443]], "positions": [[4.014684, 3.579173, 15.549765], [0.774552, 8.148141, 16.81782], [2.342092, 5.781782, 17.094054], [0.719402, 3.672605, 18.059996], [2.332475, 8.58986, 18.871495], [0.744894, 6.44982, 19.39762], [2.32259, 4.342096, 20.11261], [0.737198, 5.978011, 0.396714], [2.330762, 3.843229, 1.065808], [0.742285, 1.718501, 1.643032], [2.298662, 6.617804, 2.474195], [0.692914, 4.538487, 3.231929], [2.355244, 2.153249, 3.703459], [8.8847, 6.733796, 5.032692], [2.387077, 8.400556, 14.778136], [0.801921, 6.241763, 14.284196], [2.40032, 4.17803, 13.483849], [0.81059, 9.130251, 12.741051], [2.391305, 6.978247, 12.084365], [0.806633, 4.872054, 11.387228], [2.393244, 2.757362, 10.646179], [0.80851, 7.704375, 10.003164], [2.393878, 5.585214, 9.25437], [0.782315, 3.467962, 8.547909], [2.395926, 1.360577, 7.873794], [0.770519, 6.348271, 7.234565], [2.374782, 4.377018, 5.957975], [0.744758, 1.986146, 5.800654], [7.182672, 3.581446, 15.552773], [3.943934, 8.148707, 16.817858], [5.511462, 5.784994, 17.094553], [3.890387, 3.673011, 18.059613], [5.501428, 8.592069, 18.875518], [3.91765, 6.450115, 19.397087], [5.494406, 4.35488, 20.113204], [3.907457, 5.979272, 0.395297], [5.500131, 3.870249, 1.095451], [3.91751, 1.721075, 1.642111], [5.494505, 6.672634, 2.476138], [3.979312, 4.545991, 3.227079], [5.525403, 2.224838, 3.727562], [2.458433, 7.025102, 5.030406], [5.556675, 8.401234, 14.779722], [3.97264, 6.241952, 14.284163], [5.570105, 4.172435, 13.479897], [3.976566, 9.130088, 12.74108], [5.560774, 6.977059, 12.09148], [3.977546, 4.871964, 11.387072], [5.56037, 2.74877, 10.638246], [3.979389, 7.704442, 10.003083], [5.574309, 5.571754, 9.268317], [4.000621, 3.467444, 8.549271], [5.573247, 1.296582, 7.87656], [4.036931, 6.342093, 7.230034], [5.61068, 4.16049, 6.364938], [4.033069, 1.998653, 5.807682], [0.842775, 3.579092, 15.549981], [7.112295, 8.150943, 16.818693], [8.679335, 5.785066, 17.09517], [7.058372, 3.672022, 18.064173], [8.669932, 8.59166, 18.875083], [7.084541, 6.453742, 19.399011], [8.657369, 4.354171, 20.113551], [7.076831, 5.977723, 0.408825], [8.666416, 3.868692, 1.095257], [7.082675, 1.747053, 1.658341], [8.616526, 6.670206, 2.476941], [7.089665, 4.562098, 3.417766], [8.692875, 2.21934, 3.72771], [5.514951, 6.747727, 5.037799], [8.723885, 8.401136, 14.779722], [7.140452, 6.239381, 14.285355], [8.736991, 4.172299, 13.479439], [7.146739, 9.122925, 12.74158], [8.728527, 6.976991, 12.091635], [7.145339, 4.864483, 11.382548], [8.733245, 2.748293, 10.637055], [7.14728, 7.690271, 9.985043], [8.717686, 5.571272, 9.269419], [7.144913, 3.456912, 8.538883], [8.72456, 1.296767, 7.873375], [7.158409, 6.261317, 7.126621], [8.670346, 4.161479, 6.360007], [7.140724, 1.964677, 5.7909]]}, "relaxed_by_dft_angstrom": {"symbols": ["W", "W", "W", "W", "W", "W", "W", "W", "W", "W", "W", "W", "W", "W", "W", "W", "W", "W", "W", "W", "W", "W", "W", "W", "W", "W", "Sr", "W", "W", "W", "W", "W", "W", "W", "W", "W", "W", "W", "W", "W", "W", "W", "W", "W", "W", "W", "W", "W", "W", "W", "W", "W", "W", "W", "W", "W", "W", "W", "W", "W", "W", "W", "W", "W", "W", "W", "W", "W", "W", "W", "W", "W", "W", "W", "W", "W", "W", "W", "W", "W", "W", "W", "W", "W"], "cell": [[9.5064, 0.0, 0.0], [0.0, 7.085652, 0.0], [0.0, 3.306638, 20.520443]], "positions": [[4.188733, 3.591077, 15.576771], [0.737762, 8.128805, 16.820264], [2.271682, 5.792336, 17.096945], [0.529117, 3.652445, 18.059859], [2.216439, 8.576664, 18.866026], [0.631262, 6.427487, 19.406325], [2.180093, 4.322421, 20.11359], [0.603828, 5.947376, 0.403256], [2.209524, 3.813068, 1.052701], [0.620776, 1.672297, 1.656002], [2.140526, 6.589368, 2.483238], [0.55877, 4.486356, 3.225305], [2.270858, 2.222067, 3.690856], [9.036082, 6.674625, 5.009545], [2.438354, 8.4169, 14.77621], [0.857115, 6.237231, 14.289376], [2.493063, 4.181062, 13.480034], [0.887681, 9.138072, 12.745123], [2.463017, 6.989451, 12.092124], [0.880195, 4.884256, 11.389155], [2.469648, 2.774756, 10.648061], [0.887255, 7.723899, 10.007123], [2.472829, 5.601797, 9.252731], [0.854625, 3.486147, 8.538565], [2.473935, 1.395862, 7.87233], [0.871039, 6.405204, 7.238044], [2.354692, 4.414126, 5.893303], [0.788401, 1.932733, 5.782376], [7.349691, 3.600746, 15.570322], [3.910764, 8.128764, 16.819997], [5.44367, 5.791205, 17.096175], [3.695758, 3.656511, 18.057369], [5.386457, 8.576234, 18.873352], [3.800827, 6.431398, 19.405833], [5.350446, 4.335029, 20.113843], [3.768554, 5.954428, 0.394928], [5.377665, 3.837843, 1.084233], [3.793025, 1.684249, 1.654206], [5.312167, 6.662171, 2.470529], [3.890373, 4.509937, 3.203264], [5.49583, 2.236874, 3.735361], [2.771651, 7.092021, 5.000374], [5.607928, 8.416609, 14.775706], [4.02479, 6.237501, 14.28892], [5.662007, 4.175909, 13.474715], [4.051207, 9.138546, 12.744454], [5.631883, 6.985488, 12.097297], [4.045433, 4.885081, 11.38913], [5.637137, 2.763631, 10.642616], [4.054208, 7.721786, 10.007325], [5.644476, 5.587094, 9.271326], [4.063292, 3.490414, 8.548083], [5.651016, 1.320484, 7.887421], [4.137223, 6.356319, 7.231349], [5.649433, 4.205554, 6.356106], [4.079582, 2.016517, 5.825217], [1.014584, 3.591002, 15.577964], [7.077938, 8.137887, 16.818812], [8.607492, 5.79226, 17.095222], [6.868046, 3.651527, 18.05798], [8.553788, 8.574235, 18.873047], [6.971384, 6.428007, 19.399447], [8.516409, 4.330647, 20.112328], [6.94012, 5.950848, 0.41139], [8.542971, 3.835074, 1.081875], [6.962835, 1.711424, 1.665226], [8.453693, 6.646928, 2.481464], [6.98239, 4.534012, 3.387572], [8.653976, 2.216473, 3.737125], [5.796726, 6.692818, 5.004217], [8.774154, 8.420588, 14.777699], [7.194953, 6.24176, 14.28613], [8.830921, 4.175842, 13.473274], [7.223437, 9.13549, 12.744032], [8.801438, 6.986665, 12.098237], [7.218508, 4.881858, 11.38682], [8.810828, 2.765132, 10.642176], [7.227, 7.705676, 9.997835], [8.79434, 5.587602, 9.274318], [7.216357, 3.485575, 8.544334], [8.801329, 1.328093, 7.882989], [7.260346, 6.29601, 7.16139], [8.713948, 4.202127, 6.346446], [7.181793, 1.969672, 5.810665]]}}], "run_times": ["r²SCAN equation of state in the DFT code (1 atoms): 12 s on 16 vCPUs (Intel Xeon).", "vibrations with the learned potential PET-OMat (128 atoms): 84 s on 16 vCPUs (AMD EPYC).", "search for sites, and vibrations, with the learned potential PET-OMat, 4 runs (84 to 128 atoms): 113 to 215 s each on 16 vCPUs (AMD EPYC, Intel Xeon).", "r²SCAN relaxation, 9 runs (84 to 128 atoms): 60 to 3,893 s each on 16 vCPUs (AMD EPYC, Intel Xeon).", "search for the boundary's structure with the learned potential PET-OMat, 3 runs (84 to 108 atoms): 39 to 58 s each on 16 vCPUs (AMD EPYC, Intel Xeon).", "r²SCAN relaxation, 3 runs (96 atoms): 114 to 296 s each on 60 vCPUs (AMD EPYC)."]}